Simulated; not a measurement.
{"series": "XPS shifts: single H atoms in oxygen vacancies in amorphous In–Ga–Zn oxides in which Zn is 1/3 of the cations", "what_changes": "how much of the rest is Ga, in place of In, and the rate of cooling where the members' names differ in it", "about": "These values are gathered from the members' own records, and the series may have further members that aren't given here. A pair of members is compared in the methods that have both. The methods disagree on it if two put it in opposite orders, each by more than any stated margin, and it's otherwise too close to tell if one is within that margin. Signs are counted likewise. A percentage is null where the mean size is within the margin. Agreement between methods doesn't show that they're right.", "quantities": [{"quantity": "the mean over a film of the In 3d shift of a metal with a share of the trapped electrons at charge −1 (with two electrons trapped on metals), with the hole, in eV", "methods_and_checks": ["Plane-wave PAW DFT in VASP 6.6.1, with the potentials In_d, Ga_d_GW, Zn, O and H, at 450 eV, in a periodic amorphous cell of about 72 metal atoms, made self-consistent at the one k-point (¼, ¼, ¼). Each run begins with a rough one in PBEsol, which in a charged cell gives a BRMIX warning, as it starts from neutral atoms. Every run is a single point at a structure that r²SCAN relaxed in our DFT code, in a cell that a learned potential had quenched. A defect's structure is a minimum from a search about one site. It needn't be the lowest there, nor its charge the stable one. The cell has one defect for about 100 O, and a uniform background cancels any charge. Its O are matched to the perfect film's by the least movement, which also names any vacant site, and a distance from the defect is from the nearest of that site and its H. r²SCAN and LAK are meta-GGAs, and HSE06 is a screened hybrid. A shift is a core electron's binding energy, as XPS sees it, less its element's mean in the perfect cell. An initial-state shift has no hole, and is that of the depth of r²SCAN's 1s level, for the metals too. A shift with the hole comes from the cost in total energy of taking an electron from one atom's O 1s, In 3d, Ga 2p or Zn 2p shell and out of the cell, while the valence electrons relax, without spin, and the atoms and the other core electrons are held. That cost less the 1s level's depth is set against its mean over eight O, or two atoms of that metal, drawn at random from the perfect cell, and the difference is added to the initial-state shift. A defect's cell is aligned with the perfect one on the levels of the half of the atoms that lie furthest from the defect. The atoms described are any hydroxyl's O, the nearest metal to any H on metal and, where electrons are trapped, the nearby metal or pair of metals whose spheres gain most s electrons in r²SCAN. Beside an H, those must also match the metals that hold the electrons in our DFT code. If that leaves no O or no metal, the most changed one is added, which is that within 4 Å whose 1s level the defect moves most, up or down. In, Ga and Zn count as bonded to O within 2.65, 2.35 and 2.5 Å, and to H within 2.45, 2.2 and 2.25, and H to O within 1.3. An initial-state shift can have the wrong sign beside a defect: in our first 450 or so defects, r²SCAN's hole added 0.4 to 1.0 eV at a hydroxyl, and took 0.3 to 1.0 eV from a metal with trapped electrons, 0.2 ± 0.1 from a hydride's metal and 0.1 ± 0.2 from an O beside a vacancy. Beside a charged defect that was alone, with no free carriers, the shifts would be roughly 0.2 eV higher for each positive charge and lower for each negative one, which can be 100% of them, and that isn't added. The few drawn atoms leave the zero of the shifts with a hole unsure by about 0.04 eV, or 8% of a shift of 0.5 eV. In five defects' cells, a cutoff of 600 eV or four k-points moved r²SCAN's shifts by at most 0.01 eV, or 2% of their mean size. Between gases, such shifts were within about 5% of those of PySCF with all electrons, though each metal had only two or three gases. No larger cell was tried, and no second code has repeated a film. Against hydroxyls' measured O 1s shifts in eight crystalline hydroxides and oxyhydroxides, r²SCAN's were 14% (0.16 eV) off on average, mostly too small, which passes our bar of 25%. LAK's and HSE06's were 12% off. In amorphous InGaZnO₄, ZnGa₂O₄ and ZnAl₂O₄, seven separations of O 1s from a metal's line, less the same in that metal's own oxide, were 92% (0.23 eV) off in r²SCAN, which misses that bar, though the sources themselves scatter by 0.1 to 0.3 eV. The shifts of metal–metal bonds in GaSe and InSe had the right sign and were 33% too small, but are too few for a test. No shift at a vacancy or a hydride was checked. Sites with no such form, which can be most of them, give no value. Two sites that lead to one form count once, and a quantity is over those that have it in all its methods. The methods share their atoms, so they can agree on a difference that is only the sample's scatter."], "members": [{"member": "In:Ga:Zn = 2:0:1, cooled at 30 K/ps", "note": "Over 32 values, with a standard error of about 0.03. In 28, the form is shallow in r²SCAN, and may ionise in a larger cell. In 8, the form leaves a lasting rearrangement of the film. In 32, the form is of a sort that in HSE06 is almost never as stable as charge +1, except in Ga-rich films with no In. In 8, the form relaxes to another structure in HSE06. In 14, the form lies over another that a wider search found at its site.", "r²SCAN": -0.31, "LAK": -0.34, "HSE06": -0.35}, {"member": "In:Ga:Zn = 5:1:3, cooled at 10 K/ps", "note": "Over 30 values, with a standard error of about 0.04. In 25, the form is shallow in r²SCAN, and may ionise in a larger cell. In 23, the form lies over another that a wider search found at its site. In 30, the form is of a sort that in HSE06 is almost never as stable as charge +1, except in Ga-rich films with no In.", "r²SCAN": -0.35, "LAK": -0.36, "HSE06": -0.39}, {"member": "In:Ga:Zn = 3:1:2, cooled at 10 K/ps", "note": "Over 27 values, with a standard error of about 0.06. In 18, the form is shallow in r²SCAN, and may ionise in a larger cell. In 18, the form lies over another that a wider search found at its site. In 27, the form is of a sort that in HSE06 is almost never as stable as charge +1, except in Ga-rich films with no In. In 3, the form leaves a lasting rearrangement of the film. In 2, the form relaxes to another structure in HSE06.", "r²SCAN": -0.46, "LAK": -0.46, "HSE06": -0.52}, {"member": "In:Ga:Zn = 4:2:3, cooled at 10 K/ps", "note": "Over 27 values, with a standard error of about 0.06. In 27, the form is of a sort that in HSE06 is almost never as stable as charge +1, except in Ga-rich films with no In. In 14, the form lies over another that a wider search found at its site. In 17, the form is shallow in r²SCAN, and may ionise in a larger cell. In 1, the form leaves a lasting rearrangement of the film.", "r²SCAN": -0.42, "LAK": -0.44, "HSE06": -0.45}, {"member": "In:Ga:Zn = 1:1:1, cooled at 10 K/ps", "note": "Over 50 values, with a standard error of about 0.05. In 31, the form is shallow in r²SCAN, and may ionise in a larger cell. In 50, the form is of a sort that in HSE06 is almost never as stable as charge +1, except in Ga-rich films with no In. In 30, the form lies over another that a wider search found at its site. In 9, the form leaves a lasting rearrangement of the film. In 3, the form relaxes to another structure in HSE06.", "r²SCAN": -0.46, "LAK": -0.46, "HSE06": -0.53}, {"member": "In:Ga:Zn = 1:3:2, cooled at 10 K/ps", "note": "Over 13 values, with a standard error of about 0.08. In 4, the form leaves a lasting rearrangement of the film. In 13, the form is of a sort that in HSE06 is almost never as stable as charge +1, except in Ga-rich films with no In. In 3, the form lies over another that a wider search found at its site. In 4, the form is shallow in r²SCAN, and may ionise in a larger cell.", "r²SCAN": -0.5, "LAK": -0.48, "HSE06": -0.56}], "agreement": {"margin": 0.11, "all methods": {"on_each_member's_sign": {"agree": 6, "disagree": 0}, "on_each_pair's_order": {"agree": 4, "disagree": 0, "too_close_to_tell": 11}}, "LAK against r²SCAN": {"on_each_member's_sign": {"agree": 6, "disagree": 0}, "on_each_pair's_order": {"agree": 4, "disagree": 0, "too_close_to_tell": 11}, "mean_difference": -0.00667, "mean_absolute_difference_as_percent_of_the_mean_size": 3.2, "mean_absolute_difference_in_changes_between_members_as_percent_of_their_mean_size": null}, "HSE06 against r²SCAN": {"on_each_member's_sign": {"agree": 6, "disagree": 0}, "on_each_pair's_order": {"agree": 4, "disagree": 0, "too_close_to_tell": 11}, "mean_difference": -0.05, "mean_absolute_difference_as_percent_of_the_mean_size": 12.0, "mean_absolute_difference_in_changes_between_members_as_percent_of_their_mean_size": null}}}, {"quantity": "the mean over a film of the In 3d shift of the nearest metal to an H on metal at charge +1, with the hole, in eV", "methods_and_checks": ["Plane-wave PAW DFT in VASP 6.6.1, with the potentials In_d, Ga_d_GW, Zn, O and H, at 450 eV, in a periodic amorphous cell of about 72 metal atoms, made self-consistent at the one k-point (¼, ¼, ¼). Each run begins with a rough one in PBEsol, which in a charged cell gives a BRMIX warning, as it starts from neutral atoms. Every run is a single point at a structure that r²SCAN relaxed in our DFT code, in a cell that a learned potential had quenched. A defect's structure is a minimum from a search about one site. It needn't be the lowest there, nor its charge the stable one. The cell has one defect for about 100 O, and a uniform background cancels any charge. Its O are matched to the perfect film's by the least movement, which also names any vacant site, and a distance from the defect is from the nearest of that site and its H. r²SCAN and LAK are meta-GGAs, and HSE06 is a screened hybrid. A shift is a core electron's binding energy, as XPS sees it, less its element's mean in the perfect cell. An initial-state shift has no hole, and is that of the depth of r²SCAN's 1s level, for the metals too. A shift with the hole comes from the cost in total energy of taking an electron from one atom's O 1s, In 3d, Ga 2p or Zn 2p shell and out of the cell, while the valence electrons relax, without spin, and the atoms and the other core electrons are held. That cost less the 1s level's depth is set against its mean over eight O, or two atoms of that metal, drawn at random from the perfect cell, and the difference is added to the initial-state shift. A defect's cell is aligned with the perfect one on the levels of the half of the atoms that lie furthest from the defect. The atoms described are any hydroxyl's O, the nearest metal to any H on metal and, where electrons are trapped, the nearby metal or pair of metals whose spheres gain most s electrons in r²SCAN. Beside an H, those must also match the metals that hold the electrons in our DFT code. If that leaves no O or no metal, the most changed one is added, which is that within 4 Å whose 1s level the defect moves most, up or down. In, Ga and Zn count as bonded to O within 2.65, 2.35 and 2.5 Å, and to H within 2.45, 2.2 and 2.25, and H to O within 1.3. An initial-state shift can have the wrong sign beside a defect: in our first 450 or so defects, r²SCAN's hole added 0.4 to 1.0 eV at a hydroxyl, and took 0.3 to 1.0 eV from a metal with trapped electrons, 0.2 ± 0.1 from a hydride's metal and 0.1 ± 0.2 from an O beside a vacancy. Beside a charged defect that was alone, with no free carriers, the shifts would be roughly 0.2 eV higher for each positive charge and lower for each negative one, which can be 100% of them, and that isn't added. The few drawn atoms leave the zero of the shifts with a hole unsure by about 0.04 eV, or 8% of a shift of 0.5 eV. In five defects' cells, a cutoff of 600 eV or four k-points moved r²SCAN's shifts by at most 0.01 eV, or 2% of their mean size. Between gases, such shifts were within about 5% of those of PySCF with all electrons, though each metal had only two or three gases. No larger cell was tried, and no second code has repeated a film. Against hydroxyls' measured O 1s shifts in eight crystalline hydroxides and oxyhydroxides, r²SCAN's were 14% (0.16 eV) off on average, mostly too small, which passes our bar of 25%. LAK's and HSE06's were 12% off. In amorphous InGaZnO₄, ZnGa₂O₄ and ZnAl₂O₄, seven separations of O 1s from a metal's line, less the same in that metal's own oxide, were 92% (0.23 eV) off in r²SCAN, which misses that bar, though the sources themselves scatter by 0.1 to 0.3 eV. The shifts of metal–metal bonds in GaSe and InSe had the right sign and were 33% too small, but are too few for a test. No shift at a vacancy or a hydride was checked. Sites with no such form, which can be most of them, give no value. Two sites that lead to one form count once, and a quantity is over those that have it in all its methods. The methods share their atoms, so they can agree on a difference that is only the sample's scatter."], "members": [{"member": "In:Ga:Zn = 2:0:1, cooled at 30 K/ps", "note": "Over 17 values, with a standard error of about 0.06. In 6, the form leaves a lasting rearrangement of the film. In 3, the form relaxes to another structure in HSE06. In 1, the form lies over another that a wider search found at its site.", "r²SCAN": 0.08, "LAK": 0.06, "HSE06": 0.08}, {"member": "In:Ga:Zn = 5:1:3, cooled at 10 K/ps", "note": "Over 7 values, with a standard error of about 0.11. In 2, the form relaxes to another structure in HSE06. In 1, the form leaves a lasting rearrangement of the film.", "r²SCAN": 0.24, "LAK": 0.26, "HSE06": 0.26}, {"member": "In:Ga:Zn = 3:1:2, cooled at 10 K/ps", "note": "Over 9 values, with a standard error of about 0.07. In 1, the form lies over another that a wider search found at its site. In 1, the form leaves a lasting rearrangement of the film. In 1, the form relaxes to another structure in HSE06.", "r²SCAN": 0.15, "LAK": 0.15, "HSE06": 0.15}, {"member": "In:Ga:Zn = 4:2:3, cooled at 10 K/ps", "note": "Over 7 values, with a standard error of about 0.13.", "r²SCAN": 0.16, "LAK": 0.15, "HSE06": 0.17}, {"member": "In:Ga:Zn = 1:1:1, cooled at 10 K/ps", "note": "Over 9 values, with a standard error of about 0.09. In 2, the form leaves a lasting rearrangement of the film. In 1, the form relaxes to another structure in HSE06.", "r²SCAN": 0.19, "LAK": 0.2, "HSE06": 0.19}], "agreement": {"margin": 0.19, "all methods": {"on_each_member's_sign": {"agree": 1, "disagree": 0, "too_close_to_tell": 4}, "on_each_pair's_order": {"agree": 0, "disagree": 0, "too_close_to_tell": 10}}, "LAK against r²SCAN": {"on_each_member's_sign": {"agree": 1, "disagree": 0, "too_close_to_tell": 4}, "on_each_pair's_order": {"agree": 0, "disagree": 0, "too_close_to_tell": 10}, "mean_difference": 0.0, "mean_absolute_difference_as_percent_of_the_mean_size": null, "mean_absolute_difference_in_changes_between_members_as_percent_of_their_mean_size": null}, "HSE06 against r²SCAN": {"on_each_member's_sign": {"agree": 1, "disagree": 0, "too_close_to_tell": 4}, "on_each_pair's_order": {"agree": 0, "disagree": 0, "too_close_to_tell": 10}, "mean_difference": 0.006, "mean_absolute_difference_as_percent_of_the_mean_size": null, "mean_absolute_difference_in_changes_between_members_as_percent_of_their_mean_size": null}}}, {"quantity": "the mean over a film of the In 3d shift of the nearest metal to an H on metal at charge −1 (with two electrons trapped on metals), with the hole, in eV", "methods_and_checks": ["Plane-wave PAW DFT in VASP 6.6.1, with the potentials In_d, Ga_d_GW, Zn, O and H, at 450 eV, in a periodic amorphous cell of about 72 metal atoms, made self-consistent at the one k-point (¼, ¼, ¼). Each run begins with a rough one in PBEsol, which in a charged cell gives a BRMIX warning, as it starts from neutral atoms. Every run is a single point at a structure that r²SCAN relaxed in our DFT code, in a cell that a learned potential had quenched. A defect's structure is a minimum from a search about one site. It needn't be the lowest there, nor its charge the stable one. The cell has one defect for about 100 O, and a uniform background cancels any charge. Its O are matched to the perfect film's by the least movement, which also names any vacant site, and a distance from the defect is from the nearest of that site and its H. r²SCAN and LAK are meta-GGAs, and HSE06 is a screened hybrid. A shift is a core electron's binding energy, as XPS sees it, less its element's mean in the perfect cell. An initial-state shift has no hole, and is that of the depth of r²SCAN's 1s level, for the metals too. A shift with the hole comes from the cost in total energy of taking an electron from one atom's O 1s, In 3d, Ga 2p or Zn 2p shell and out of the cell, while the valence electrons relax, without spin, and the atoms and the other core electrons are held. That cost less the 1s level's depth is set against its mean over eight O, or two atoms of that metal, drawn at random from the perfect cell, and the difference is added to the initial-state shift. A defect's cell is aligned with the perfect one on the levels of the half of the atoms that lie furthest from the defect. The atoms described are any hydroxyl's O, the nearest metal to any H on metal and, where electrons are trapped, the nearby metal or pair of metals whose spheres gain most s electrons in r²SCAN. Beside an H, those must also match the metals that hold the electrons in our DFT code. If that leaves no O or no metal, the most changed one is added, which is that within 4 Å whose 1s level the defect moves most, up or down. In, Ga and Zn count as bonded to O within 2.65, 2.35 and 2.5 Å, and to H within 2.45, 2.2 and 2.25, and H to O within 1.3. An initial-state shift can have the wrong sign beside a defect: in our first 450 or so defects, r²SCAN's hole added 0.4 to 1.0 eV at a hydroxyl, and took 0.3 to 1.0 eV from a metal with trapped electrons, 0.2 ± 0.1 from a hydride's metal and 0.1 ± 0.2 from an O beside a vacancy. Beside a charged defect that was alone, with no free carriers, the shifts would be roughly 0.2 eV higher for each positive charge and lower for each negative one, which can be 100% of them, and that isn't added. The few drawn atoms leave the zero of the shifts with a hole unsure by about 0.04 eV, or 8% of a shift of 0.5 eV. In five defects' cells, a cutoff of 600 eV or four k-points moved r²SCAN's shifts by at most 0.01 eV, or 2% of their mean size. Between gases, such shifts were within about 5% of those of PySCF with all electrons, though each metal had only two or three gases. No larger cell was tried, and no second code has repeated a film. Against hydroxyls' measured O 1s shifts in eight crystalline hydroxides and oxyhydroxides, r²SCAN's were 14% (0.16 eV) off on average, mostly too small, which passes our bar of 25%. LAK's and HSE06's were 12% off. In amorphous InGaZnO₄, ZnGa₂O₄ and ZnAl₂O₄, seven separations of O 1s from a metal's line, less the same in that metal's own oxide, were 92% (0.23 eV) off in r²SCAN, which misses that bar, though the sources themselves scatter by 0.1 to 0.3 eV. The shifts of metal–metal bonds in GaSe and InSe had the right sign and were 33% too small, but are too few for a test. No shift at a vacancy or a hydride was checked. Sites with no such form, which can be most of them, give no value. Two sites that lead to one form count once, and a quantity is over those that have it in all its methods. The methods share their atoms, so they can agree on a difference that is only the sample's scatter."], "members": [{"member": "In:Ga:Zn = 2:0:1, cooled at 30 K/ps", "note": "Over 12 values, with a standard error of about 0.06. In 12, the form is shallow in r²SCAN, and may ionise in a larger cell. In 3, the form leaves a lasting rearrangement of the film. In 12, the form is of a sort that in HSE06 is almost never as stable as charge +1, except in Ga-rich films with no In. In 3, the form relaxes to another structure in HSE06. In 5, the form lies over another that a wider search found at its site.", "r²SCAN": 0.02, "LAK": 0.0, "HSE06": 0.01}, {"member": "In:Ga:Zn = 5:1:3, cooled at 10 K/ps", "note": "Over 5 values, with a standard error of about 0.10. In 4, the form is shallow in r²SCAN, and may ionise in a larger cell. In 5, the form is of a sort that in HSE06 is almost never as stable as charge +1, except in Ga-rich films with no In. In 2, the form lies over another that a wider search found at its site.", "r²SCAN": -0.16, "LAK": -0.18, "HSE06": -0.18}, {"member": "In:Ga:Zn = 3:1:2, cooled at 10 K/ps", "note": "Over 8 values, with a standard error of about 0.07. In 8, the form is of a sort that in HSE06 is almost never as stable as charge +1, except in Ga-rich films with no In. In 6, the form is shallow in r²SCAN, and may ionise in a larger cell. In 5, the form lies over another that a wider search found at its site. In 2, the form leaves a lasting rearrangement of the film. In 2, the form relaxes to another structure in HSE06.", "r²SCAN": -0.08, "LAK": -0.09, "HSE06": -0.11}, {"member": "In:Ga:Zn = 4:2:3, cooled at 10 K/ps", "note": "Over 6 values, with a standard error of about 0.12. In 5, the form is shallow in r²SCAN, and may ionise in a larger cell. In 1, the form leaves a lasting rearrangement of the film. In 3, the form lies over another that a wider search found at its site. In 6, the form is of a sort that in HSE06 is almost never as stable as charge +1, except in Ga-rich films with no In.", "r²SCAN": 0.13, "LAK": 0.13, "HSE06": 0.13}, {"member": "In:Ga:Zn = 1:1:1, cooled at 10 K/ps", "note": "Over 16 values, with a standard error of about 0.07. In 9, the form is shallow in r²SCAN, and may ionise in a larger cell. In 13, the form lies over another that a wider search found at its site. In 16, the form is of a sort that in HSE06 is almost never as stable as charge +1, except in Ga-rich films with no In. In 2, the form leaves a lasting rearrangement of the film.", "r²SCAN": -0.18, "LAK": -0.18, "HSE06": -0.21}], "agreement": {"margin": 0.17, "all methods": {"on_each_member's_sign": {"agree": 1, "disagree": 0, "too_close_to_tell": 4}, "on_each_pair's_order": {"agree": 5, "disagree": 0, "too_close_to_tell": 5}}, "LAK against r²SCAN": {"on_each_member's_sign": {"agree": 1, "disagree": 0, "too_close_to_tell": 4}, "on_each_pair's_order": {"agree": 5, "disagree": 0, "too_close_to_tell": 5}, "mean_difference": -0.01, "mean_absolute_difference_as_percent_of_the_mean_size": null, "mean_absolute_difference_in_changes_between_members_as_percent_of_their_mean_size": null}, "HSE06 against r²SCAN": {"on_each_member's_sign": {"agree": 1, "disagree": 0, "too_close_to_tell": 4}, "on_each_pair's_order": {"agree": 5, "disagree": 0, "too_close_to_tell": 5}, "mean_difference": -0.018, "mean_absolute_difference_as_percent_of_the_mean_size": null, "mean_absolute_difference_in_changes_between_members_as_percent_of_their_mean_size": null}}}, {"quantity": "the mean over a film of the O 1s shift of the most changed O within 4 Å at charge +1, with the hole, in eV", "methods_and_checks": ["Plane-wave PAW DFT in VASP 6.6.1, with the potentials In_d, Ga_d_GW, Zn, O and H, at 450 eV, in a periodic amorphous cell of about 72 metal atoms, made self-consistent at the one k-point (¼, ¼, ¼). Each run begins with a rough one in PBEsol, which in a charged cell gives a BRMIX warning, as it starts from neutral atoms. Every run is a single point at a structure that r²SCAN relaxed in our DFT code, in a cell that a learned potential had quenched. A defect's structure is a minimum from a search about one site. It needn't be the lowest there, nor its charge the stable one. The cell has one defect for about 100 O, and a uniform background cancels any charge. Its O are matched to the perfect film's by the least movement, which also names any vacant site, and a distance from the defect is from the nearest of that site and its H. r²SCAN and LAK are meta-GGAs, and HSE06 is a screened hybrid. A shift is a core electron's binding energy, as XPS sees it, less its element's mean in the perfect cell. An initial-state shift has no hole, and is that of the depth of r²SCAN's 1s level, for the metals too. A shift with the hole comes from the cost in total energy of taking an electron from one atom's O 1s, In 3d, Ga 2p or Zn 2p shell and out of the cell, while the valence electrons relax, without spin, and the atoms and the other core electrons are held. That cost less the 1s level's depth is set against its mean over eight O, or two atoms of that metal, drawn at random from the perfect cell, and the difference is added to the initial-state shift. A defect's cell is aligned with the perfect one on the levels of the half of the atoms that lie furthest from the defect. The atoms described are any hydroxyl's O, the nearest metal to any H on metal and, where electrons are trapped, the nearby metal or pair of metals whose spheres gain most s electrons in r²SCAN. Beside an H, those must also match the metals that hold the electrons in our DFT code. If that leaves no O or no metal, the most changed one is added, which is that within 4 Å whose 1s level the defect moves most, up or down. In, Ga and Zn count as bonded to O within 2.65, 2.35 and 2.5 Å, and to H within 2.45, 2.2 and 2.25, and H to O within 1.3. An initial-state shift can have the wrong sign beside a defect: in our first 450 or so defects, r²SCAN's hole added 0.4 to 1.0 eV at a hydroxyl, and took 0.3 to 1.0 eV from a metal with trapped electrons, 0.2 ± 0.1 from a hydride's metal and 0.1 ± 0.2 from an O beside a vacancy. Beside a charged defect that was alone, with no free carriers, the shifts would be roughly 0.2 eV higher for each positive charge and lower for each negative one, which can be 100% of them, and that isn't added. The few drawn atoms leave the zero of the shifts with a hole unsure by about 0.04 eV, or 8% of a shift of 0.5 eV. In five defects' cells, a cutoff of 600 eV or four k-points moved r²SCAN's shifts by at most 0.01 eV, or 2% of their mean size. Between gases, such shifts were within about 5% of those of PySCF with all electrons, though each metal had only two or three gases. No larger cell was tried, and no second code has repeated a film. Against hydroxyls' measured O 1s shifts in eight crystalline hydroxides and oxyhydroxides, r²SCAN's were 14% (0.16 eV) off on average, mostly too small, which passes our bar of 25%. LAK's and HSE06's were 12% off. In amorphous InGaZnO₄, ZnGa₂O₄ and ZnAl₂O₄, seven separations of O 1s from a metal's line, less the same in that metal's own oxide, were 92% (0.23 eV) off in r²SCAN, which misses that bar, though the sources themselves scatter by 0.1 to 0.3 eV. The shifts of metal–metal bonds in GaSe and InSe had the right sign and were 33% too small, but are too few for a test. No shift at a vacancy or a hydride was checked. Sites with no such form, which can be most of them, give no value. Two sites that lead to one form count once, and a quantity is over those that have it in all its methods. The methods share their atoms, so they can agree on a difference that is only the sample's scatter."], "members": [{"member": "In:Ga:Zn = 2:0:1, cooled at 30 K/ps", "note": "Over 24 values, with a standard error of about 0.07. In 7, the form leaves a lasting rearrangement of the film. In 3, the form relaxes to another structure in HSE06. In 2, the form lies over another that a wider search found at its site.", "r²SCAN": 0.17, "LAK": 0.18, "HSE06": 0.18}, {"member": "In:Ga:Zn = 5:1:3, cooled at 10 K/ps", "note": "Over 18 values, with a standard error of about 0.09. In 2, the form relaxes to another structure in HSE06. In 2, the form leaves a lasting rearrangement of the film.", "r²SCAN": 0.08, "LAK": 0.08, "HSE06": 0.08}, {"member": "In:Ga:Zn = 3:1:2, cooled at 10 K/ps", "note": "Over 21 values, with a standard error of about 0.09. In 3, the form leaves a lasting rearrangement of the film. In 1, the form lies over another that a wider search found at its site. In 1, the form relaxes to another structure in HSE06.", "r²SCAN": 0.01, "LAK": 0.01, "HSE06": 0.01}, {"member": "In:Ga:Zn = 4:2:3, cooled at 10 K/ps", "note": "Over 18 values, with a standard error of about 0.08. In 2, the form leaves a lasting rearrangement of the film.", "r²SCAN": 0.19, "LAK": 0.19, "HSE06": 0.2}, {"member": "In:Ga:Zn = 1:1:1, cooled at 10 K/ps", "note": "Over 48 values, with a standard error of about 0.06. In 10, the form leaves a lasting rearrangement of the film. In 4, the form lies over another that a wider search found at its site. In 2, the form relaxes to another structure in HSE06.", "r²SCAN": 0.16, "LAK": 0.17, "HSE06": 0.17}, {"member": "In:Ga:Zn = 1:3:2, cooled at 10 K/ps", "note": "Over 24 values, with a standard error of about 0.10. In 2, the form lies over another that a wider search found at its site. In 1, the form leaves a lasting rearrangement of the film.", "r²SCAN": 0.32, "LAK": 0.33, "HSE06": 0.34}, {"member": "In:Ga:Zn = 0:2:1, cooled at 10 K/ps", "note": "Over 25 values, with a standard error of about 0.11. In 5, the form leaves a lasting rearrangement of the film. In 1, the form lies over another that a wider search found at its site.", "r²SCAN": 0.23, "LAK": 0.23, "HSE06": 0.23}], "agreement": {"margin": 0.16, "all methods": {"on_each_member's_sign": {"agree": 4, "disagree": 0, "too_close_to_tell": 3}, "on_each_pair's_order": {"agree": 4, "disagree": 0, "too_close_to_tell": 17}}, "LAK against r²SCAN": {"on_each_member's_sign": {"agree": 4, "disagree": 0, "too_close_to_tell": 3}, "on_each_pair's_order": {"agree": 4, "disagree": 0, "too_close_to_tell": 17}, "mean_difference": 0.00429, "mean_absolute_difference_as_percent_of_the_mean_size": 2.6, "mean_absolute_difference_in_changes_between_members_as_percent_of_their_mean_size": null}, "HSE06 against r²SCAN": {"on_each_member's_sign": {"agree": 4, "disagree": 0, "too_close_to_tell": 3}, "on_each_pair's_order": {"agree": 4, "disagree": 0, "too_close_to_tell": 17}, "mean_difference": 0.00714, "mean_absolute_difference_as_percent_of_the_mean_size": 4.3, "mean_absolute_difference_in_changes_between_members_as_percent_of_their_mean_size": null}}}, {"quantity": "the mean over a film of the O 1s shift of the most changed O within 4 Å at charge −1 (with two electrons trapped on metals), with the hole, in eV", "methods_and_checks": ["Plane-wave PAW DFT in VASP 6.6.1, with the potentials In_d, Ga_d_GW, Zn, O and H, at 450 eV, in a periodic amorphous cell of about 72 metal atoms, made self-consistent at the one k-point (¼, ¼, ¼). Each run begins with a rough one in PBEsol, which in a charged cell gives a BRMIX warning, as it starts from neutral atoms. Every run is a single point at a structure that r²SCAN relaxed in our DFT code, in a cell that a learned potential had quenched. A defect's structure is a minimum from a search about one site. It needn't be the lowest there, nor its charge the stable one. The cell has one defect for about 100 O, and a uniform background cancels any charge. Its O are matched to the perfect film's by the least movement, which also names any vacant site, and a distance from the defect is from the nearest of that site and its H. r²SCAN and LAK are meta-GGAs, and HSE06 is a screened hybrid. A shift is a core electron's binding energy, as XPS sees it, less its element's mean in the perfect cell. An initial-state shift has no hole, and is that of the depth of r²SCAN's 1s level, for the metals too. A shift with the hole comes from the cost in total energy of taking an electron from one atom's O 1s, In 3d, Ga 2p or Zn 2p shell and out of the cell, while the valence electrons relax, without spin, and the atoms and the other core electrons are held. That cost less the 1s level's depth is set against its mean over eight O, or two atoms of that metal, drawn at random from the perfect cell, and the difference is added to the initial-state shift. A defect's cell is aligned with the perfect one on the levels of the half of the atoms that lie furthest from the defect. The atoms described are any hydroxyl's O, the nearest metal to any H on metal and, where electrons are trapped, the nearby metal or pair of metals whose spheres gain most s electrons in r²SCAN. Beside an H, those must also match the metals that hold the electrons in our DFT code. If that leaves no O or no metal, the most changed one is added, which is that within 4 Å whose 1s level the defect moves most, up or down. In, Ga and Zn count as bonded to O within 2.65, 2.35 and 2.5 Å, and to H within 2.45, 2.2 and 2.25, and H to O within 1.3. An initial-state shift can have the wrong sign beside a defect: in our first 450 or so defects, r²SCAN's hole added 0.4 to 1.0 eV at a hydroxyl, and took 0.3 to 1.0 eV from a metal with trapped electrons, 0.2 ± 0.1 from a hydride's metal and 0.1 ± 0.2 from an O beside a vacancy. Beside a charged defect that was alone, with no free carriers, the shifts would be roughly 0.2 eV higher for each positive charge and lower for each negative one, which can be 100% of them, and that isn't added. The few drawn atoms leave the zero of the shifts with a hole unsure by about 0.04 eV, or 8% of a shift of 0.5 eV. In five defects' cells, a cutoff of 600 eV or four k-points moved r²SCAN's shifts by at most 0.01 eV, or 2% of their mean size. Between gases, such shifts were within about 5% of those of PySCF with all electrons, though each metal had only two or three gases. No larger cell was tried, and no second code has repeated a film. Against hydroxyls' measured O 1s shifts in eight crystalline hydroxides and oxyhydroxides, r²SCAN's were 14% (0.16 eV) off on average, mostly too small, which passes our bar of 25%. LAK's and HSE06's were 12% off. In amorphous InGaZnO₄, ZnGa₂O₄ and ZnAl₂O₄, seven separations of O 1s from a metal's line, less the same in that metal's own oxide, were 92% (0.23 eV) off in r²SCAN, which misses that bar, though the sources themselves scatter by 0.1 to 0.3 eV. The shifts of metal–metal bonds in GaSe and InSe had the right sign and were 33% too small, but are too few for a test. No shift at a vacancy or a hydride was checked. Sites with no such form, which can be most of them, give no value. Two sites that lead to one form count once, and a quantity is over those that have it in all its methods. The methods share their atoms, so they can agree on a difference that is only the sample's scatter."], "members": [{"member": "In:Ga:Zn = 2:0:1, cooled at 30 K/ps", "note": "Over 22 values, with a standard error of about 0.09. In 20, the form is shallow in r²SCAN, and may ionise in a larger cell. In 7, the form leaves a lasting rearrangement of the film. In 22, the form is of a sort that in HSE06 is almost never as stable as charge +1, except in Ga-rich films with no In. In 6, the form relaxes to another structure in HSE06. In 12, the form lies over another that a wider search found at its site.", "r²SCAN": -0.32, "LAK": -0.33, "HSE06": -0.34}, {"member": "In:Ga:Zn = 5:1:3, cooled at 10 K/ps", "note": "Over 18 values, with a standard error of about 0.10. In 15, the form is shallow in r²SCAN, and may ionise in a larger cell. In 13, the form lies over another that a wider search found at its site. In 18, the form is of a sort that in HSE06 is almost never as stable as charge +1, except in Ga-rich films with no In.", "r²SCAN": -0.52, "LAK": -0.55, "HSE06": -0.56}, {"member": "In:Ga:Zn = 3:1:2, cooled at 10 K/ps", "note": "Over 22 values, with a standard error of about 0.09. In 16, the form is shallow in r²SCAN, and may ionise in a larger cell. In 15, the form lies over another that a wider search found at its site. In 22, the form is of a sort that in HSE06 is almost never as stable as charge +1, except in Ga-rich films with no In. In 2, the form leaves a lasting rearrangement of the film. In 2, the form relaxes to another structure in HSE06.", "r²SCAN": -0.38, "LAK": -0.41, "HSE06": -0.41}, {"member": "In:Ga:Zn = 4:2:3, cooled at 10 K/ps", "note": "Over 23 values, with a standard error of about 0.11. In 23, the form is of a sort that in HSE06 is almost never as stable as charge +1, except in Ga-rich films with no In. In 14, the form lies over another that a wider search found at its site. In 16, the form is shallow in r²SCAN, and may ionise in a larger cell. In 2, the form leaves a lasting rearrangement of the film.", "r²SCAN": -0.48, "LAK": -0.5, "HSE06": -0.51}, {"member": "In:Ga:Zn = 1:1:1, cooled at 10 K/ps", "note": "Over 66 values, with a standard error of about 0.06. In 13, the form leaves a lasting rearrangement of the film. In 44, the form lies over another that a wider search found at its site. In 66, the form is of a sort that in HSE06 is almost never as stable as charge +1, except in Ga-rich films with no In. In 36, the form is shallow in r²SCAN, and may ionise in a larger cell. In 2, the form relaxes to another structure in HSE06.", "r²SCAN": -0.38, "LAK": -0.4, "HSE06": -0.41}, {"member": "In:Ga:Zn = 1:3:2, cooled at 10 K/ps", "note": "Over 26 values, with a standard error of about 0.08. In 5, the form leaves a lasting rearrangement of the film. In 26, the form is of a sort that in HSE06 is almost never as stable as charge +1, except in Ga-rich films with no In. In 8, the form lies over another that a wider search found at its site. In 8, the form is shallow in r²SCAN, and may ionise in a larger cell. In 1, the form relaxes to another structure in HSE06.", "r²SCAN": -0.41, "LAK": -0.42, "HSE06": -0.43}, {"member": "In:Ga:Zn = 0:2:1, cooled at 10 K/ps", "note": "Over 26 values, with a standard error of about 0.08. In 26, the form is of a sort that in HSE06 is almost never as stable as charge +1, except in Ga-rich films with no In. In 9, the form lies over another that a wider search found at its site. In 5, the form leaves a lasting rearrangement of the film. In 1, the form is shallow in r²SCAN, and may ionise in a larger cell.", "r²SCAN": -0.45, "LAK": -0.46, "HSE06": -0.47}], "agreement": {"margin": 0.16, "all methods": {"on_each_member's_sign": {"agree": 7, "disagree": 0}, "on_each_pair's_order": {"agree": 1, "disagree": 0, "too_close_to_tell": 20}}, "LAK against r²SCAN": {"on_each_member's_sign": {"agree": 7, "disagree": 0}, "on_each_pair's_order": {"agree": 1, "disagree": 0, "too_close_to_tell": 20}, "mean_difference": -0.0186, "mean_absolute_difference_as_percent_of_the_mean_size": 4.4, "mean_absolute_difference_in_changes_between_members_as_percent_of_their_mean_size": null}, "HSE06 against r²SCAN": {"on_each_member's_sign": {"agree": 7, "disagree": 0}, "on_each_pair's_order": {"agree": 1, "disagree": 0, "too_close_to_tell": 20}, "mean_difference": -0.0271, "mean_absolute_difference_as_percent_of_the_mean_size": 6.5, "mean_absolute_difference_in_changes_between_members_as_percent_of_their_mean_size": null}}}, {"quantity": "the mean over a film of the Zn 2p shift of a metal with a share of the trapped electrons at charge −1 (with two electrons trapped on metals), with the hole, in eV", "methods_and_checks": ["Plane-wave PAW DFT in VASP 6.6.1, with the potentials In_d, Ga_d_GW, Zn, O and H, at 450 eV, in a periodic amorphous cell of about 72 metal atoms, made self-consistent at the one k-point (¼, ¼, ¼). Each run begins with a rough one in PBEsol, which in a charged cell gives a BRMIX warning, as it starts from neutral atoms. Every run is a single point at a structure that r²SCAN relaxed in our DFT code, in a cell that a learned potential had quenched. A defect's structure is a minimum from a search about one site. It needn't be the lowest there, nor its charge the stable one. The cell has one defect for about 100 O, and a uniform background cancels any charge. Its O are matched to the perfect film's by the least movement, which also names any vacant site, and a distance from the defect is from the nearest of that site and its H. r²SCAN and LAK are meta-GGAs, and HSE06 is a screened hybrid. A shift is a core electron's binding energy, as XPS sees it, less its element's mean in the perfect cell. An initial-state shift has no hole, and is that of the depth of r²SCAN's 1s level, for the metals too. A shift with the hole comes from the cost in total energy of taking an electron from one atom's O 1s, In 3d, Ga 2p or Zn 2p shell and out of the cell, while the valence electrons relax, without spin, and the atoms and the other core electrons are held. That cost less the 1s level's depth is set against its mean over eight O, or two atoms of that metal, drawn at random from the perfect cell, and the difference is added to the initial-state shift. A defect's cell is aligned with the perfect one on the levels of the half of the atoms that lie furthest from the defect. The atoms described are any hydroxyl's O, the nearest metal to any H on metal and, where electrons are trapped, the nearby metal or pair of metals whose spheres gain most s electrons in r²SCAN. Beside an H, those must also match the metals that hold the electrons in our DFT code. If that leaves no O or no metal, the most changed one is added, which is that within 4 Å whose 1s level the defect moves most, up or down. In, Ga and Zn count as bonded to O within 2.65, 2.35 and 2.5 Å, and to H within 2.45, 2.2 and 2.25, and H to O within 1.3. An initial-state shift can have the wrong sign beside a defect: in our first 450 or so defects, r²SCAN's hole added 0.4 to 1.0 eV at a hydroxyl, and took 0.3 to 1.0 eV from a metal with trapped electrons, 0.2 ± 0.1 from a hydride's metal and 0.1 ± 0.2 from an O beside a vacancy. Beside a charged defect that was alone, with no free carriers, the shifts would be roughly 0.2 eV higher for each positive charge and lower for each negative one, which can be 100% of them, and that isn't added. The few drawn atoms leave the zero of the shifts with a hole unsure by about 0.04 eV, or 8% of a shift of 0.5 eV. In five defects' cells, a cutoff of 600 eV or four k-points moved r²SCAN's shifts by at most 0.01 eV, or 2% of their mean size. Between gases, such shifts were within about 5% of those of PySCF with all electrons, though each metal had only two or three gases. No larger cell was tried, and no second code has repeated a film. Against hydroxyls' measured O 1s shifts in eight crystalline hydroxides and oxyhydroxides, r²SCAN's were 14% (0.16 eV) off on average, mostly too small, which passes our bar of 25%. LAK's and HSE06's were 12% off. In amorphous InGaZnO₄, ZnGa₂O₄ and ZnAl₂O₄, seven separations of O 1s from a metal's line, less the same in that metal's own oxide, were 92% (0.23 eV) off in r²SCAN, which misses that bar, though the sources themselves scatter by 0.1 to 0.3 eV. The shifts of metal–metal bonds in GaSe and InSe had the right sign and were 33% too small, but are too few for a test. No shift at a vacancy or a hydride was checked. Sites with no such form, which can be most of them, give no value. Two sites that lead to one form count once, and a quantity is over those that have it in all its methods. The methods share their atoms, so they can agree on a difference that is only the sample's scatter."], "members": [{"member": "In:Ga:Zn = 2:0:1, cooled at 30 K/ps", "note": "Over 5 values, with a standard error of about 0.12. In 5, the form is shallow in r²SCAN, and may ionise in a larger cell. In 5, the form is of a sort that in HSE06 is almost never as stable as charge +1, except in Ga-rich films with no In. In 1, the form relaxes to another structure in HSE06. In 4, the form lies over another that a wider search found at its site. In 1, the form leaves a lasting rearrangement of the film.", "r²SCAN": -0.08, "LAK": -0.15, "HSE06": -0.18}, {"member": "In:Ga:Zn = 4:2:3, cooled at 10 K/ps", "note": "Over 5 values, with a standard error of about 0.10. In 5, the form is of a sort that in HSE06 is almost never as stable as charge +1, except in Ga-rich films with no In. In 4, the form is shallow in r²SCAN, and may ionise in a larger cell. In 4, the form lies over another that a wider search found at its site.", "r²SCAN": -0.07, "LAK": -0.13, "HSE06": -0.13}, {"member": "In:Ga:Zn = 1:1:1, cooled at 10 K/ps", "note": "Over 27 values, with a standard error of about 0.06. In 7, the form leaves a lasting rearrangement of the film. In 17, the form lies over another that a wider search found at its site. In 27, the form is of a sort that in HSE06 is almost never as stable as charge +1, except in Ga-rich films with no In. In 13, the form is shallow in r²SCAN, and may ionise in a larger cell.", "r²SCAN": -0.07, "LAK": -0.12, "HSE06": -0.13}, {"member": "In:Ga:Zn = 1:3:2, cooled at 10 K/ps", "note": "Over 11 values, with a standard error of about 0.14. In 5, the form lies over another that a wider search found at its site. In 11, the form is of a sort that in HSE06 is almost never as stable as charge +1, except in Ga-rich films with no In. In 5, the form is shallow in r²SCAN, and may ionise in a larger cell. In 1, the form leaves a lasting rearrangement of the film.", "r²SCAN": -0.14, "LAK": -0.22, "HSE06": -0.22}, {"member": "In:Ga:Zn = 0:2:1, cooled at 10 K/ps", "note": "Over 11 values, with a standard error of about 0.10. In 5, the form lies over another that a wider search found at its site. In 11, the form is of a sort that in HSE06 is almost never as stable as charge +1, except in Ga-rich films with no In. In 3, the form leaves a lasting rearrangement of the film. In 1, the form is shallow in r²SCAN, and may ionise in a larger cell.", "r²SCAN": -0.1, "LAK": -0.12, "HSE06": -0.16}], "agreement": {"margin": 0.19, "all methods": {"on_each_member's_sign": {"agree": 0, "disagree": 0, "too_close_to_tell": 5}, "on_each_pair's_order": {"agree": 0, "disagree": 0, "too_close_to_tell": 10}}, "LAK against r²SCAN": {"on_each_member's_sign": {"agree": 0, "disagree": 0, "too_close_to_tell": 5}, "on_each_pair's_order": {"agree": 0, "disagree": 0, "too_close_to_tell": 10}, "mean_difference": -0.056, "mean_absolute_difference_as_percent_of_the_mean_size": null, "mean_absolute_difference_in_changes_between_members_as_percent_of_their_mean_size": null}, "HSE06 against r²SCAN": {"on_each_member's_sign": {"agree": 0, "disagree": 0, "too_close_to_tell": 5}, "on_each_pair's_order": {"agree": 0, "disagree": 0, "too_close_to_tell": 10}, "mean_difference": -0.072, "mean_absolute_difference_as_percent_of_the_mean_size": null, "mean_absolute_difference_in_changes_between_members_as_percent_of_their_mean_size": null}}}, {"quantity": "the mean over a film of the Zn 2p shift of the nearest metal to an H on metal at charge +1, with the hole, in eV", "methods_and_checks": ["Plane-wave PAW DFT in VASP 6.6.1, with the potentials In_d, Ga_d_GW, Zn, O and H, at 450 eV, in a periodic amorphous cell of about 72 metal atoms, made self-consistent at the one k-point (¼, ¼, ¼). Each run begins with a rough one in PBEsol, which in a charged cell gives a BRMIX warning, as it starts from neutral atoms. Every run is a single point at a structure that r²SCAN relaxed in our DFT code, in a cell that a learned potential had quenched. A defect's structure is a minimum from a search about one site. It needn't be the lowest there, nor its charge the stable one. The cell has one defect for about 100 O, and a uniform background cancels any charge. Its O are matched to the perfect film's by the least movement, which also names any vacant site, and a distance from the defect is from the nearest of that site and its H. r²SCAN and LAK are meta-GGAs, and HSE06 is a screened hybrid. A shift is a core electron's binding energy, as XPS sees it, less its element's mean in the perfect cell. An initial-state shift has no hole, and is that of the depth of r²SCAN's 1s level, for the metals too. A shift with the hole comes from the cost in total energy of taking an electron from one atom's O 1s, In 3d, Ga 2p or Zn 2p shell and out of the cell, while the valence electrons relax, without spin, and the atoms and the other core electrons are held. That cost less the 1s level's depth is set against its mean over eight O, or two atoms of that metal, drawn at random from the perfect cell, and the difference is added to the initial-state shift. A defect's cell is aligned with the perfect one on the levels of the half of the atoms that lie furthest from the defect. The atoms described are any hydroxyl's O, the nearest metal to any H on metal and, where electrons are trapped, the nearby metal or pair of metals whose spheres gain most s electrons in r²SCAN. Beside an H, those must also match the metals that hold the electrons in our DFT code. If that leaves no O or no metal, the most changed one is added, which is that within 4 Å whose 1s level the defect moves most, up or down. In, Ga and Zn count as bonded to O within 2.65, 2.35 and 2.5 Å, and to H within 2.45, 2.2 and 2.25, and H to O within 1.3. An initial-state shift can have the wrong sign beside a defect: in our first 450 or so defects, r²SCAN's hole added 0.4 to 1.0 eV at a hydroxyl, and took 0.3 to 1.0 eV from a metal with trapped electrons, 0.2 ± 0.1 from a hydride's metal and 0.1 ± 0.2 from an O beside a vacancy. Beside a charged defect that was alone, with no free carriers, the shifts would be roughly 0.2 eV higher for each positive charge and lower for each negative one, which can be 100% of them, and that isn't added. The few drawn atoms leave the zero of the shifts with a hole unsure by about 0.04 eV, or 8% of a shift of 0.5 eV. In five defects' cells, a cutoff of 600 eV or four k-points moved r²SCAN's shifts by at most 0.01 eV, or 2% of their mean size. Between gases, such shifts were within about 5% of those of PySCF with all electrons, though each metal had only two or three gases. No larger cell was tried, and no second code has repeated a film. Against hydroxyls' measured O 1s shifts in eight crystalline hydroxides and oxyhydroxides, r²SCAN's were 14% (0.16 eV) off on average, mostly too small, which passes our bar of 25%. LAK's and HSE06's were 12% off. In amorphous InGaZnO₄, ZnGa₂O₄ and ZnAl₂O₄, seven separations of O 1s from a metal's line, less the same in that metal's own oxide, were 92% (0.23 eV) off in r²SCAN, which misses that bar, though the sources themselves scatter by 0.1 to 0.3 eV. The shifts of metal–metal bonds in GaSe and InSe had the right sign and were 33% too small, but are too few for a test. No shift at a vacancy or a hydride was checked. Sites with no such form, which can be most of them, give no value. Two sites that lead to one form count once, and a quantity is over those that have it in all its methods. The methods share their atoms, so they can agree on a difference that is only the sample's scatter."], "members": [{"member": "In:Ga:Zn = 2:0:1, cooled at 30 K/ps", "note": "Over 7 values, with a standard error of about 0.10. In 1, the form leaves a lasting rearrangement of the film. In 1, the form lies over another that a wider search found at its site.", "r²SCAN": 0.35, "LAK": 0.35, "HSE06": 0.37}, {"member": "In:Ga:Zn = 5:1:3, cooled at 10 K/ps", "note": "Over 6 values, with a standard error of about 0.08. In 1, the form leaves a lasting rearrangement of the film.", "r²SCAN": 0.55, "LAK": 0.55, "HSE06": 0.56}, {"member": "In:Ga:Zn = 3:1:2, cooled at 10 K/ps", "note": "Over 9 values, with a standard error of about 0.06. In 1, the form leaves a lasting rearrangement of the film.", "r²SCAN": 0.3, "LAK": 0.31, "HSE06": 0.3}, {"member": "In:Ga:Zn = 4:2:3, cooled at 10 K/ps", "note": "Over 4 values, with a standard error of about 0.05. In 1, the form leaves a lasting rearrangement of the film.", "r²SCAN": 0.39, "LAK": 0.39, "HSE06": 0.39}, {"member": "In:Ga:Zn = 1:1:1, cooled at 10 K/ps", "note": "Over 17 values, with a standard error of about 0.09. In 4, the form leaves a lasting rearrangement of the film. In 1, the form lies over another that a wider search found at its site. In 1, the form relaxes to another structure in HSE06.", "r²SCAN": 0.35, "LAK": 0.34, "HSE06": 0.36}, {"member": "In:Ga:Zn = 1:3:2, cooled at 10 K/ps", "note": "Over 4 values, with a standard error of about 0.08.", "r²SCAN": 0.36, "LAK": 0.33, "HSE06": 0.36}], "agreement": {"margin": 0.14, "all methods": {"on_each_member's_sign": {"agree": 6, "disagree": 0}, "on_each_pair's_order": {"agree": 5, "disagree": 0, "too_close_to_tell": 10}}, "LAK against r²SCAN": {"on_each_member's_sign": {"agree": 6, "disagree": 0}, "on_each_pair's_order": {"agree": 5, "disagree": 0, "too_close_to_tell": 10}, "mean_difference": -0.005, "mean_absolute_difference_as_percent_of_the_mean_size": 2.2, "mean_absolute_difference_in_changes_between_members_as_percent_of_their_mean_size": null}, "HSE06 against r²SCAN": {"on_each_member's_sign": {"agree": 6, "disagree": 0}, "on_each_pair's_order": {"agree": 5, "disagree": 0, "too_close_to_tell": 10}, "mean_difference": 0.00667, "mean_absolute_difference_as_percent_of_the_mean_size": 1.7, "mean_absolute_difference_in_changes_between_members_as_percent_of_their_mean_size": null}}}, {"quantity": "the mean over a film of the Zn 2p shift of the nearest metal to an H on metal at charge −1 (with two electrons trapped on metals), with the hole, in eV", "methods_and_checks": ["Plane-wave PAW DFT in VASP 6.6.1, with the potentials In_d, Ga_d_GW, Zn, O and H, at 450 eV, in a periodic amorphous cell of about 72 metal atoms, made self-consistent at the one k-point (¼, ¼, ¼). Each run begins with a rough one in PBEsol, which in a charged cell gives a BRMIX warning, as it starts from neutral atoms. Every run is a single point at a structure that r²SCAN relaxed in our DFT code, in a cell that a learned potential had quenched. A defect's structure is a minimum from a search about one site. It needn't be the lowest there, nor its charge the stable one. The cell has one defect for about 100 O, and a uniform background cancels any charge. Its O are matched to the perfect film's by the least movement, which also names any vacant site, and a distance from the defect is from the nearest of that site and its H. r²SCAN and LAK are meta-GGAs, and HSE06 is a screened hybrid. A shift is a core electron's binding energy, as XPS sees it, less its element's mean in the perfect cell. An initial-state shift has no hole, and is that of the depth of r²SCAN's 1s level, for the metals too. A shift with the hole comes from the cost in total energy of taking an electron from one atom's O 1s, In 3d, Ga 2p or Zn 2p shell and out of the cell, while the valence electrons relax, without spin, and the atoms and the other core electrons are held. That cost less the 1s level's depth is set against its mean over eight O, or two atoms of that metal, drawn at random from the perfect cell, and the difference is added to the initial-state shift. A defect's cell is aligned with the perfect one on the levels of the half of the atoms that lie furthest from the defect. The atoms described are any hydroxyl's O, the nearest metal to any H on metal and, where electrons are trapped, the nearby metal or pair of metals whose spheres gain most s electrons in r²SCAN. Beside an H, those must also match the metals that hold the electrons in our DFT code. If that leaves no O or no metal, the most changed one is added, which is that within 4 Å whose 1s level the defect moves most, up or down. In, Ga and Zn count as bonded to O within 2.65, 2.35 and 2.5 Å, and to H within 2.45, 2.2 and 2.25, and H to O within 1.3. An initial-state shift can have the wrong sign beside a defect: in our first 450 or so defects, r²SCAN's hole added 0.4 to 1.0 eV at a hydroxyl, and took 0.3 to 1.0 eV from a metal with trapped electrons, 0.2 ± 0.1 from a hydride's metal and 0.1 ± 0.2 from an O beside a vacancy. Beside a charged defect that was alone, with no free carriers, the shifts would be roughly 0.2 eV higher for each positive charge and lower for each negative one, which can be 100% of them, and that isn't added. The few drawn atoms leave the zero of the shifts with a hole unsure by about 0.04 eV, or 8% of a shift of 0.5 eV. In five defects' cells, a cutoff of 600 eV or four k-points moved r²SCAN's shifts by at most 0.01 eV, or 2% of their mean size. Between gases, such shifts were within about 5% of those of PySCF with all electrons, though each metal had only two or three gases. No larger cell was tried, and no second code has repeated a film. Against hydroxyls' measured O 1s shifts in eight crystalline hydroxides and oxyhydroxides, r²SCAN's were 14% (0.16 eV) off on average, mostly too small, which passes our bar of 25%. LAK's and HSE06's were 12% off. In amorphous InGaZnO₄, ZnGa₂O₄ and ZnAl₂O₄, seven separations of O 1s from a metal's line, less the same in that metal's own oxide, were 92% (0.23 eV) off in r²SCAN, which misses that bar, though the sources themselves scatter by 0.1 to 0.3 eV. The shifts of metal–metal bonds in GaSe and InSe had the right sign and were 33% too small, but are too few for a test. No shift at a vacancy or a hydride was checked. Sites with no such form, which can be most of them, give no value. Two sites that lead to one form count once, and a quantity is over those that have it in all its methods. The methods share their atoms, so they can agree on a difference that is only the sample's scatter."], "members": [{"member": "In:Ga:Zn = 2:0:1, cooled at 30 K/ps", "note": "Over 8 values, with a standard error of about 0.04. In 6, the form is shallow in r²SCAN, and may ionise in a larger cell. In 8, the form is of a sort that in HSE06 is almost never as stable as charge +1, except in Ga-rich films with no In. In 3, the form relaxes to another structure in HSE06. In 5, the form lies over another that a wider search found at its site. In 3, the form leaves a lasting rearrangement of the film.", "r²SCAN": 0.23, "LAK": 0.21, "HSE06": 0.22}, {"member": "In:Ga:Zn = 5:1:3, cooled at 10 K/ps", "note": "Over 10 values, with a standard error of about 0.13. In 8, the form is shallow in r²SCAN, and may ionise in a larger cell. In 8, the form lies over another that a wider search found at its site. In 10, the form is of a sort that in HSE06 is almost never as stable as charge +1, except in Ga-rich films with no In.", "r²SCAN": -0.12, "LAK": -0.17, "HSE06": -0.15}, {"member": "In:Ga:Zn = 3:1:2, cooled at 10 K/ps", "note": "Over 9 values, with a standard error of about 0.09. In 6, the form is shallow in r²SCAN, and may ionise in a larger cell. In 8, the form lies over another that a wider search found at its site. In 9, the form is of a sort that in HSE06 is almost never as stable as charge +1, except in Ga-rich films with no In.", "r²SCAN": 0.15, "LAK": 0.14, "HSE06": 0.12}, {"member": "In:Ga:Zn = 4:2:3, cooled at 10 K/ps", "note": "Over 8 values, with a standard error of about 0.07. In 6, the form is shallow in r²SCAN, and may ionise in a larger cell. In 5, the form lies over another that a wider search found at its site. In 8, the form is of a sort that in HSE06 is almost never as stable as charge +1, except in Ga-rich films with no In.", "r²SCAN": -0.09, "LAK": -0.11, "HSE06": -0.13}, {"member": "In:Ga:Zn = 1:1:1, cooled at 10 K/ps", "note": "Over 24 values, with a standard error of about 0.05. In 10, the form is shallow in r²SCAN, and may ionise in a larger cell. In 24, the form is of a sort that in HSE06 is almost never as stable as charge +1, except in Ga-rich films with no In. In 14, the form lies over another that a wider search found at its site. In 4, the form leaves a lasting rearrangement of the film.", "r²SCAN": 0.03, "LAK": 0.01, "HSE06": 0.01}, {"member": "In:Ga:Zn = 1:3:2, cooled at 10 K/ps", "note": "Over 9 values, with a standard error of about 0.09. In 2, the form lies over another that a wider search found at its site. In 9, the form is of a sort that in HSE06 is almost never as stable as charge +1, except in Ga-rich films with no In. In 1, the form leaves a lasting rearrangement of the film. In 1, the form relaxes to another structure in HSE06. In 2, the form is shallow in r²SCAN, and may ionise in a larger cell.", "r²SCAN": -0.01, "LAK": -0.04, "HSE06": -0.03}], "agreement": {"margin": 0.18, "all methods": {"on_each_member's_sign": {"agree": 1, "disagree": 0, "too_close_to_tell": 5}, "on_each_pair's_order": {"agree": 6, "disagree": 0, "too_close_to_tell": 9}}, "LAK against r²SCAN": {"on_each_member's_sign": {"agree": 1, "disagree": 0, "too_close_to_tell": 5}, "on_each_pair's_order": {"agree": 6, "disagree": 0, "too_close_to_tell": 9}, "mean_difference": -0.025, "mean_absolute_difference_as_percent_of_the_mean_size": null, "mean_absolute_difference_in_changes_between_members_as_percent_of_their_mean_size": null}, "HSE06 against r²SCAN": {"on_each_member's_sign": {"agree": 1, "disagree": 0, "too_close_to_tell": 5}, "on_each_pair's_order": {"agree": 6, "disagree": 0, "too_close_to_tell": 9}, "mean_difference": -0.025, "mean_absolute_difference_as_percent_of_the_mean_size": null, "mean_absolute_difference_in_changes_between_members_as_percent_of_their_mean_size": null}}}, {"quantity": "the mean over a film of the change from the perfect film in the mean initial-state shift of the O within 4 Å of the defect at charge +1, in eV", "methods_and_checks": ["Plane-wave PAW DFT in VASP 6.6.1, with the potentials In_d, Ga_d_GW, Zn, O and H, at 450 eV, in a periodic amorphous cell of about 72 metal atoms, made self-consistent at the one k-point (¼, ¼, ¼). Each run begins with a rough one in PBEsol, which in a charged cell gives a BRMIX warning, as it starts from neutral atoms. Every run is a single point at a structure that r²SCAN relaxed in our DFT code, in a cell that a learned potential had quenched. A defect's structure is a minimum from a search about one site. It needn't be the lowest there, nor its charge the stable one. The cell has one defect for about 100 O, and a uniform background cancels any charge. Its O are matched to the perfect film's by the least movement, which also names any vacant site, and a distance from the defect is from the nearest of that site and its H. r²SCAN and LAK are meta-GGAs, and HSE06 is a screened hybrid. A shift is a core electron's binding energy, as XPS sees it, less its element's mean in the perfect cell. An initial-state shift has no hole, and is that of the depth of r²SCAN's 1s level, for the metals too. A shift with the hole comes from the cost in total energy of taking an electron from one atom's O 1s, In 3d, Ga 2p or Zn 2p shell and out of the cell, while the valence electrons relax, without spin, and the atoms and the other core electrons are held. That cost less the 1s level's depth is set against its mean over eight O, or two atoms of that metal, drawn at random from the perfect cell, and the difference is added to the initial-state shift. A defect's cell is aligned with the perfect one on the levels of the half of the atoms that lie furthest from the defect. The atoms described are any hydroxyl's O, the nearest metal to any H on metal and, where electrons are trapped, the nearby metal or pair of metals whose spheres gain most s electrons in r²SCAN. Beside an H, those must also match the metals that hold the electrons in our DFT code. If that leaves no O or no metal, the most changed one is added, which is that within 4 Å whose 1s level the defect moves most, up or down. In, Ga and Zn count as bonded to O within 2.65, 2.35 and 2.5 Å, and to H within 2.45, 2.2 and 2.25, and H to O within 1.3. An initial-state shift can have the wrong sign beside a defect: in our first 450 or so defects, r²SCAN's hole added 0.4 to 1.0 eV at a hydroxyl, and took 0.3 to 1.0 eV from a metal with trapped electrons, 0.2 ± 0.1 from a hydride's metal and 0.1 ± 0.2 from an O beside a vacancy. Beside a charged defect that was alone, with no free carriers, the shifts would be roughly 0.2 eV higher for each positive charge and lower for each negative one, which can be 100% of them, and that isn't added. The few drawn atoms leave the zero of the shifts with a hole unsure by about 0.04 eV, or 8% of a shift of 0.5 eV. In five defects' cells, a cutoff of 600 eV or four k-points moved r²SCAN's shifts by at most 0.01 eV, or 2% of their mean size. Between gases, such shifts were within about 5% of those of PySCF with all electrons, though each metal had only two or three gases. No larger cell was tried, and no second code has repeated a film. Against hydroxyls' measured O 1s shifts in eight crystalline hydroxides and oxyhydroxides, r²SCAN's were 14% (0.16 eV) off on average, mostly too small, which passes our bar of 25%. LAK's and HSE06's were 12% off. In amorphous InGaZnO₄, ZnGa₂O₄ and ZnAl₂O₄, seven separations of O 1s from a metal's line, less the same in that metal's own oxide, were 92% (0.23 eV) off in r²SCAN, which misses that bar, though the sources themselves scatter by 0.1 to 0.3 eV. The shifts of metal–metal bonds in GaSe and InSe had the right sign and were 33% too small, but are too few for a test. No shift at a vacancy or a hydride was checked. Sites with no such form, which can be most of them, give no value. Two sites that lead to one form count once, and a quantity is over those that have it in all its methods. The methods share their atoms, so they can agree on a difference that is only the sample's scatter."], "members": [{"member": "In:Ga:Zn = 2:0:1, cooled at 30 K/ps", "note": "Over 24 values, with a standard error of about 0.02. In 7, the form leaves a lasting rearrangement of the film. In 3, the form relaxes to another structure in HSE06. In 2, the form lies over another that a wider search found at its site.", "r²SCAN": 0.07}, {"member": "In:Ga:Zn = 5:1:3, cooled at 10 K/ps", "note": "Over 18 values, with a standard error of about 0.02. In 2, the form relaxes to another structure in HSE06. In 2, the form leaves a lasting rearrangement of the film.", "r²SCAN": 0.07}, {"member": "In:Ga:Zn = 3:1:2, cooled at 10 K/ps", "note": "Over 21 values, with a standard error of about 0.02. In 3, the form leaves a lasting rearrangement of the film. In 1, the form lies over another that a wider search found at its site. In 1, the form relaxes to another structure in HSE06.", "r²SCAN": 0.08}, {"member": "In:Ga:Zn = 4:2:3, cooled at 10 K/ps", "note": "Over 18 values, with a standard error of about 0.02. In 2, the form leaves a lasting rearrangement of the film.", "r²SCAN": 0.13}, {"member": "In:Ga:Zn = 1:1:1, cooled at 10 K/ps", "note": "Over 48 values, with a standard error of about 0.01. In 10, the form leaves a lasting rearrangement of the film. In 4, the form lies over another that a wider search found at its site. In 2, the form relaxes to another structure in HSE06.", "r²SCAN": 0.11}, {"member": "In:Ga:Zn = 1:3:2, cooled at 10 K/ps", "note": "Over 24 values, with a standard error of about 0.02. In 2, the form lies over another that a wider search found at its site. In 1, the form leaves a lasting rearrangement of the film.", "r²SCAN": 0.12}, {"member": "In:Ga:Zn = 0:2:1, cooled at 10 K/ps", "note": "Over 25 values, with a standard error of about 0.03. In 5, the form leaves a lasting rearrangement of the film. In 1, the form lies over another that a wider search found at its site.", "r²SCAN": 0.08}]}, {"quantity": "the mean over a film of the change from the perfect film in the mean initial-state shift of the O within 4 Å of the defect at charge −1 (with two electrons trapped on metals), in eV", "methods_and_checks": ["Plane-wave PAW DFT in VASP 6.6.1, with the potentials In_d, Ga_d_GW, Zn, O and H, at 450 eV, in a periodic amorphous cell of about 72 metal atoms, made self-consistent at the one k-point (¼, ¼, ¼). Each run begins with a rough one in PBEsol, which in a charged cell gives a BRMIX warning, as it starts from neutral atoms. Every run is a single point at a structure that r²SCAN relaxed in our DFT code, in a cell that a learned potential had quenched. A defect's structure is a minimum from a search about one site. It needn't be the lowest there, nor its charge the stable one. The cell has one defect for about 100 O, and a uniform background cancels any charge. Its O are matched to the perfect film's by the least movement, which also names any vacant site, and a distance from the defect is from the nearest of that site and its H. r²SCAN and LAK are meta-GGAs, and HSE06 is a screened hybrid. A shift is a core electron's binding energy, as XPS sees it, less its element's mean in the perfect cell. An initial-state shift has no hole, and is that of the depth of r²SCAN's 1s level, for the metals too. A shift with the hole comes from the cost in total energy of taking an electron from one atom's O 1s, In 3d, Ga 2p or Zn 2p shell and out of the cell, while the valence electrons relax, without spin, and the atoms and the other core electrons are held. That cost less the 1s level's depth is set against its mean over eight O, or two atoms of that metal, drawn at random from the perfect cell, and the difference is added to the initial-state shift. A defect's cell is aligned with the perfect one on the levels of the half of the atoms that lie furthest from the defect. The atoms described are any hydroxyl's O, the nearest metal to any H on metal and, where electrons are trapped, the nearby metal or pair of metals whose spheres gain most s electrons in r²SCAN. Beside an H, those must also match the metals that hold the electrons in our DFT code. If that leaves no O or no metal, the most changed one is added, which is that within 4 Å whose 1s level the defect moves most, up or down. In, Ga and Zn count as bonded to O within 2.65, 2.35 and 2.5 Å, and to H within 2.45, 2.2 and 2.25, and H to O within 1.3. An initial-state shift can have the wrong sign beside a defect: in our first 450 or so defects, r²SCAN's hole added 0.4 to 1.0 eV at a hydroxyl, and took 0.3 to 1.0 eV from a metal with trapped electrons, 0.2 ± 0.1 from a hydride's metal and 0.1 ± 0.2 from an O beside a vacancy. Beside a charged defect that was alone, with no free carriers, the shifts would be roughly 0.2 eV higher for each positive charge and lower for each negative one, which can be 100% of them, and that isn't added. The few drawn atoms leave the zero of the shifts with a hole unsure by about 0.04 eV, or 8% of a shift of 0.5 eV. In five defects' cells, a cutoff of 600 eV or four k-points moved r²SCAN's shifts by at most 0.01 eV, or 2% of their mean size. Between gases, such shifts were within about 5% of those of PySCF with all electrons, though each metal had only two or three gases. No larger cell was tried, and no second code has repeated a film. Against hydroxyls' measured O 1s shifts in eight crystalline hydroxides and oxyhydroxides, r²SCAN's were 14% (0.16 eV) off on average, mostly too small, which passes our bar of 25%. LAK's and HSE06's were 12% off. In amorphous InGaZnO₄, ZnGa₂O₄ and ZnAl₂O₄, seven separations of O 1s from a metal's line, less the same in that metal's own oxide, were 92% (0.23 eV) off in r²SCAN, which misses that bar, though the sources themselves scatter by 0.1 to 0.3 eV. The shifts of metal–metal bonds in GaSe and InSe had the right sign and were 33% too small, but are too few for a test. No shift at a vacancy or a hydride was checked. Sites with no such form, which can be most of them, give no value. Two sites that lead to one form count once, and a quantity is over those that have it in all its methods. The methods share their atoms, so they can agree on a difference that is only the sample's scatter."], "members": [{"member": "In:Ga:Zn = 2:0:1, cooled at 30 K/ps", "note": "Over 22 values, with a standard error of about 0.01. In 20, the form is shallow in r²SCAN, and may ionise in a larger cell. In 7, the form leaves a lasting rearrangement of the film. In 22, the form is of a sort that in HSE06 is almost never as stable as charge +1, except in Ga-rich films with no In. In 6, the form relaxes to another structure in HSE06. In 12, the form lies over another that a wider search found at its site.", "r²SCAN": -0.01}, {"member": "In:Ga:Zn = 5:1:3, cooled at 10 K/ps", "note": "Over 18 values, with a standard error of about 0.02. In 15, the form is shallow in r²SCAN, and may ionise in a larger cell. In 13, the form lies over another that a wider search found at its site. In 18, the form is of a sort that in HSE06 is almost never as stable as charge +1, except in Ga-rich films with no In.", "r²SCAN": -0.1}, {"member": "In:Ga:Zn = 3:1:2, cooled at 10 K/ps", "note": "Over 22 values, with a standard error of about 0.02. In 16, the form is shallow in r²SCAN, and may ionise in a larger cell. In 15, the form lies over another that a wider search found at its site. In 22, the form is of a sort that in HSE06 is almost never as stable as charge +1, except in Ga-rich films with no In. In 2, the form leaves a lasting rearrangement of the film. In 2, the form relaxes to another structure in HSE06.", "r²SCAN": -0.06}, {"member": "In:Ga:Zn = 4:2:3, cooled at 10 K/ps", "note": "Over 23 values, with a standard error of about 0.02. In 23, the form is of a sort that in HSE06 is almost never as stable as charge +1, except in Ga-rich films with no In. In 14, the form lies over another that a wider search found at its site. In 16, the form is shallow in r²SCAN, and may ionise in a larger cell. In 2, the form leaves a lasting rearrangement of the film.", "r²SCAN": -0.05}, {"member": "In:Ga:Zn = 1:1:1, cooled at 10 K/ps", "note": "Over 66 values, with a standard error of about 0.01. In 13, the form leaves a lasting rearrangement of the film. In 44, the form lies over another that a wider search found at its site. In 66, the form is of a sort that in HSE06 is almost never as stable as charge +1, except in Ga-rich films with no In. In 36, the form is shallow in r²SCAN, and may ionise in a larger cell. In 2, the form relaxes to another structure in HSE06.", "r²SCAN": -0.06}, {"member": "In:Ga:Zn = 1:3:2, cooled at 10 K/ps", "note": "Over 26 values, with a standard error of about 0.02. In 5, the form leaves a lasting rearrangement of the film. In 26, the form is of a sort that in HSE06 is almost never as stable as charge +1, except in Ga-rich films with no In. In 8, the form lies over another that a wider search found at its site. In 8, the form is shallow in r²SCAN, and may ionise in a larger cell. In 1, the form relaxes to another structure in HSE06.", "r²SCAN": -0.11}, {"member": "In:Ga:Zn = 0:2:1, cooled at 10 K/ps", "note": "Over 26 values, with a standard error of about 0.02. In 26, the form is of a sort that in HSE06 is almost never as stable as charge +1, except in Ga-rich films with no In. In 9, the form lies over another that a wider search found at its site. In 5, the form leaves a lasting rearrangement of the film. In 1, the form is shallow in r²SCAN, and may ionise in a larger cell.", "r²SCAN": -0.1}]}, {"quantity": "the mean over a film of the change from the perfect film in the number of the cell's O with an initial-state shift of over +0.8 eV at charge +1", "methods_and_checks": ["Plane-wave PAW DFT in VASP 6.6.1, with the potentials In_d, Ga_d_GW, Zn, O and H, at 450 eV, in a periodic amorphous cell of about 72 metal atoms, made self-consistent at the one k-point (¼, ¼, ¼). Each run begins with a rough one in PBEsol, which in a charged cell gives a BRMIX warning, as it starts from neutral atoms. Every run is a single point at a structure that r²SCAN relaxed in our DFT code, in a cell that a learned potential had quenched. A defect's structure is a minimum from a search about one site. It needn't be the lowest there, nor its charge the stable one. The cell has one defect for about 100 O, and a uniform background cancels any charge. Its O are matched to the perfect film's by the least movement, which also names any vacant site, and a distance from the defect is from the nearest of that site and its H. r²SCAN and LAK are meta-GGAs, and HSE06 is a screened hybrid. A shift is a core electron's binding energy, as XPS sees it, less its element's mean in the perfect cell. An initial-state shift has no hole, and is that of the depth of r²SCAN's 1s level, for the metals too. A shift with the hole comes from the cost in total energy of taking an electron from one atom's O 1s, In 3d, Ga 2p or Zn 2p shell and out of the cell, while the valence electrons relax, without spin, and the atoms and the other core electrons are held. That cost less the 1s level's depth is set against its mean over eight O, or two atoms of that metal, drawn at random from the perfect cell, and the difference is added to the initial-state shift. A defect's cell is aligned with the perfect one on the levels of the half of the atoms that lie furthest from the defect. The atoms described are any hydroxyl's O, the nearest metal to any H on metal and, where electrons are trapped, the nearby metal or pair of metals whose spheres gain most s electrons in r²SCAN. Beside an H, those must also match the metals that hold the electrons in our DFT code. If that leaves no O or no metal, the most changed one is added, which is that within 4 Å whose 1s level the defect moves most, up or down. In, Ga and Zn count as bonded to O within 2.65, 2.35 and 2.5 Å, and to H within 2.45, 2.2 and 2.25, and H to O within 1.3. An initial-state shift can have the wrong sign beside a defect: in our first 450 or so defects, r²SCAN's hole added 0.4 to 1.0 eV at a hydroxyl, and took 0.3 to 1.0 eV from a metal with trapped electrons, 0.2 ± 0.1 from a hydride's metal and 0.1 ± 0.2 from an O beside a vacancy. Beside a charged defect that was alone, with no free carriers, the shifts would be roughly 0.2 eV higher for each positive charge and lower for each negative one, which can be 100% of them, and that isn't added. The few drawn atoms leave the zero of the shifts with a hole unsure by about 0.04 eV, or 8% of a shift of 0.5 eV. In five defects' cells, a cutoff of 600 eV or four k-points moved r²SCAN's shifts by at most 0.01 eV, or 2% of their mean size. Between gases, such shifts were within about 5% of those of PySCF with all electrons, though each metal had only two or three gases. No larger cell was tried, and no second code has repeated a film. Against hydroxyls' measured O 1s shifts in eight crystalline hydroxides and oxyhydroxides, r²SCAN's were 14% (0.16 eV) off on average, mostly too small, which passes our bar of 25%. LAK's and HSE06's were 12% off. In amorphous InGaZnO₄, ZnGa₂O₄ and ZnAl₂O₄, seven separations of O 1s from a metal's line, less the same in that metal's own oxide, were 92% (0.23 eV) off in r²SCAN, which misses that bar, though the sources themselves scatter by 0.1 to 0.3 eV. The shifts of metal–metal bonds in GaSe and InSe had the right sign and were 33% too small, but are too few for a test. No shift at a vacancy or a hydride was checked. Sites with no such form, which can be most of them, give no value. Two sites that lead to one form count once, and a quantity is over those that have it in all its methods. The methods share their atoms, so they can agree on a difference that is only the sample's scatter."], "members": [{"member": "In:Ga:Zn = 2:0:1, cooled at 30 K/ps", "note": "Over 24 values, with a standard error of about 0.12. In 7, the form leaves a lasting rearrangement of the film. In 3, the form relaxes to another structure in HSE06. In 2, the form lies over another that a wider search found at its site.", "r²SCAN": 0.21}, {"member": "In:Ga:Zn = 5:1:3, cooled at 10 K/ps", "note": "Over 18 values, with a standard error of about 0.17. In 2, the form relaxes to another structure in HSE06. In 2, the form leaves a lasting rearrangement of the film.", "r²SCAN": 0.22}, {"member": "In:Ga:Zn = 3:1:2, cooled at 10 K/ps", "note": "Over 21 values, with a standard error of about 0.25. In 3, the form leaves a lasting rearrangement of the film. In 1, the form lies over another that a wider search found at its site. In 1, the form relaxes to another structure in HSE06.", "r²SCAN": 0.14}, {"member": "In:Ga:Zn = 4:2:3, cooled at 10 K/ps", "note": "Over 18 values, with a standard error of about 0.25. In 2, the form leaves a lasting rearrangement of the film.", "r²SCAN": -0.06}, {"member": "In:Ga:Zn = 1:1:1, cooled at 10 K/ps", "note": "Over 48 values, with a standard error of about 0.13. In 10, the form leaves a lasting rearrangement of the film. In 4, the form lies over another that a wider search found at its site. In 2, the form relaxes to another structure in HSE06.", "r²SCAN": 0.65}, {"member": "In:Ga:Zn = 1:3:2, cooled at 10 K/ps", "note": "Over 24 values, with a standard error of about 0.21. In 2, the form lies over another that a wider search found at its site. In 1, the form leaves a lasting rearrangement of the film.", "r²SCAN": 0.83}, {"member": "In:Ga:Zn = 0:2:1, cooled at 10 K/ps", "note": "Over 25 values, with a standard error of about 0.36. In 5, the form leaves a lasting rearrangement of the film. In 1, the form lies over another that a wider search found at its site.", "r²SCAN": 0.24}]}, {"quantity": "the mean over a film of the change from the perfect film in the number of the cell's O with an initial-state shift of over +0.8 eV at charge −1 (with two electrons trapped on metals)", "methods_and_checks": ["Plane-wave PAW DFT in VASP 6.6.1, with the potentials In_d, Ga_d_GW, Zn, O and H, at 450 eV, in a periodic amorphous cell of about 72 metal atoms, made self-consistent at the one k-point (¼, ¼, ¼). Each run begins with a rough one in PBEsol, which in a charged cell gives a BRMIX warning, as it starts from neutral atoms. Every run is a single point at a structure that r²SCAN relaxed in our DFT code, in a cell that a learned potential had quenched. A defect's structure is a minimum from a search about one site. It needn't be the lowest there, nor its charge the stable one. The cell has one defect for about 100 O, and a uniform background cancels any charge. Its O are matched to the perfect film's by the least movement, which also names any vacant site, and a distance from the defect is from the nearest of that site and its H. r²SCAN and LAK are meta-GGAs, and HSE06 is a screened hybrid. A shift is a core electron's binding energy, as XPS sees it, less its element's mean in the perfect cell. An initial-state shift has no hole, and is that of the depth of r²SCAN's 1s level, for the metals too. A shift with the hole comes from the cost in total energy of taking an electron from one atom's O 1s, In 3d, Ga 2p or Zn 2p shell and out of the cell, while the valence electrons relax, without spin, and the atoms and the other core electrons are held. That cost less the 1s level's depth is set against its mean over eight O, or two atoms of that metal, drawn at random from the perfect cell, and the difference is added to the initial-state shift. A defect's cell is aligned with the perfect one on the levels of the half of the atoms that lie furthest from the defect. The atoms described are any hydroxyl's O, the nearest metal to any H on metal and, where electrons are trapped, the nearby metal or pair of metals whose spheres gain most s electrons in r²SCAN. Beside an H, those must also match the metals that hold the electrons in our DFT code. If that leaves no O or no metal, the most changed one is added, which is that within 4 Å whose 1s level the defect moves most, up or down. In, Ga and Zn count as bonded to O within 2.65, 2.35 and 2.5 Å, and to H within 2.45, 2.2 and 2.25, and H to O within 1.3. An initial-state shift can have the wrong sign beside a defect: in our first 450 or so defects, r²SCAN's hole added 0.4 to 1.0 eV at a hydroxyl, and took 0.3 to 1.0 eV from a metal with trapped electrons, 0.2 ± 0.1 from a hydride's metal and 0.1 ± 0.2 from an O beside a vacancy. Beside a charged defect that was alone, with no free carriers, the shifts would be roughly 0.2 eV higher for each positive charge and lower for each negative one, which can be 100% of them, and that isn't added. The few drawn atoms leave the zero of the shifts with a hole unsure by about 0.04 eV, or 8% of a shift of 0.5 eV. In five defects' cells, a cutoff of 600 eV or four k-points moved r²SCAN's shifts by at most 0.01 eV, or 2% of their mean size. Between gases, such shifts were within about 5% of those of PySCF with all electrons, though each metal had only two or three gases. No larger cell was tried, and no second code has repeated a film. Against hydroxyls' measured O 1s shifts in eight crystalline hydroxides and oxyhydroxides, r²SCAN's were 14% (0.16 eV) off on average, mostly too small, which passes our bar of 25%. LAK's and HSE06's were 12% off. In amorphous InGaZnO₄, ZnGa₂O₄ and ZnAl₂O₄, seven separations of O 1s from a metal's line, less the same in that metal's own oxide, were 92% (0.23 eV) off in r²SCAN, which misses that bar, though the sources themselves scatter by 0.1 to 0.3 eV. The shifts of metal–metal bonds in GaSe and InSe had the right sign and were 33% too small, but are too few for a test. No shift at a vacancy or a hydride was checked. Sites with no such form, which can be most of them, give no value. Two sites that lead to one form count once, and a quantity is over those that have it in all its methods. The methods share their atoms, so they can agree on a difference that is only the sample's scatter."], "members": [{"member": "In:Ga:Zn = 2:0:1, cooled at 30 K/ps", "note": "Over 22 values, with a standard error of about 0.14. In 20, the form is shallow in r²SCAN, and may ionise in a larger cell. In 7, the form leaves a lasting rearrangement of the film. In 22, the form is of a sort that in HSE06 is almost never as stable as charge +1, except in Ga-rich films with no In. In 6, the form relaxes to another structure in HSE06. In 12, the form lies over another that a wider search found at its site.", "r²SCAN": 0.09}, {"member": "In:Ga:Zn = 5:1:3, cooled at 10 K/ps", "note": "Over 18 values, with a standard error of about 0.11. In 15, the form is shallow in r²SCAN, and may ionise in a larger cell. In 13, the form lies over another that a wider search found at its site. In 18, the form is of a sort that in HSE06 is almost never as stable as charge +1, except in Ga-rich films with no In.", "r²SCAN": 0.11}, {"member": "In:Ga:Zn = 3:1:2, cooled at 10 K/ps", "note": "Over 22 values, with a standard error of about 0.14. In 16, the form is shallow in r²SCAN, and may ionise in a larger cell. In 15, the form lies over another that a wider search found at its site. In 22, the form is of a sort that in HSE06 is almost never as stable as charge +1, except in Ga-rich films with no In. In 2, the form leaves a lasting rearrangement of the film. In 2, the form relaxes to another structure in HSE06.", "r²SCAN": -0.09}, {"member": "In:Ga:Zn = 4:2:3, cooled at 10 K/ps", "note": "Over 23 values, with a standard error of about 0.23. In 23, the form is of a sort that in HSE06 is almost never as stable as charge +1, except in Ga-rich films with no In. In 14, the form lies over another that a wider search found at its site. In 16, the form is shallow in r²SCAN, and may ionise in a larger cell. In 2, the form leaves a lasting rearrangement of the film.", "r²SCAN": -0.83}, {"member": "In:Ga:Zn = 1:1:1, cooled at 10 K/ps", "note": "Over 66 values, with a standard error of about 0.11. In 13, the form leaves a lasting rearrangement of the film. In 44, the form lies over another that a wider search found at its site. In 66, the form is of a sort that in HSE06 is almost never as stable as charge +1, except in Ga-rich films with no In. In 36, the form is shallow in r²SCAN, and may ionise in a larger cell. In 2, the form relaxes to another structure in HSE06.", "r²SCAN": 0.06}, {"member": "In:Ga:Zn = 1:3:2, cooled at 10 K/ps", "note": "Over 26 values, with a standard error of about 0.23. In 5, the form leaves a lasting rearrangement of the film. In 26, the form is of a sort that in HSE06 is almost never as stable as charge +1, except in Ga-rich films with no In. In 8, the form lies over another that a wider search found at its site. In 8, the form is shallow in r²SCAN, and may ionise in a larger cell. In 1, the form relaxes to another structure in HSE06.", "r²SCAN": 0.15}, {"member": "In:Ga:Zn = 0:2:1, cooled at 10 K/ps", "note": "Over 26 values, with a standard error of about 0.25. In 26, the form is of a sort that in HSE06 is almost never as stable as charge +1, except in Ga-rich films with no In. In 9, the form lies over another that a wider search found at its site. In 5, the form leaves a lasting rearrangement of the film. In 1, the form is shallow in r²SCAN, and may ionise in a larger cell.", "r²SCAN": -0.88}]}, {"quantity": "the mean over a film of the Ga 2p shift of a metal with a share of the trapped electrons at charge −1 (with two electrons trapped on metals), with the hole, in eV", "methods_and_checks": ["Plane-wave PAW DFT in VASP 6.6.1, with the potentials In_d, Ga_d_GW, Zn, O and H, at 450 eV, in a periodic amorphous cell of about 72 metal atoms, made self-consistent at the one k-point (¼, ¼, ¼). Each run begins with a rough one in PBEsol, which in a charged cell gives a BRMIX warning, as it starts from neutral atoms. Every run is a single point at a structure that r²SCAN relaxed in our DFT code, in a cell that a learned potential had quenched. A defect's structure is a minimum from a search about one site. It needn't be the lowest there, nor its charge the stable one. The cell has one defect for about 100 O, and a uniform background cancels any charge. Its O are matched to the perfect film's by the least movement, which also names any vacant site, and a distance from the defect is from the nearest of that site and its H. r²SCAN and LAK are meta-GGAs, and HSE06 is a screened hybrid. A shift is a core electron's binding energy, as XPS sees it, less its element's mean in the perfect cell. An initial-state shift has no hole, and is that of the depth of r²SCAN's 1s level, for the metals too. A shift with the hole comes from the cost in total energy of taking an electron from one atom's O 1s, In 3d, Ga 2p or Zn 2p shell and out of the cell, while the valence electrons relax, without spin, and the atoms and the other core electrons are held. That cost less the 1s level's depth is set against its mean over eight O, or two atoms of that metal, drawn at random from the perfect cell, and the difference is added to the initial-state shift. A defect's cell is aligned with the perfect one on the levels of the half of the atoms that lie furthest from the defect. The atoms described are any hydroxyl's O, the nearest metal to any H on metal and, where electrons are trapped, the nearby metal or pair of metals whose spheres gain most s electrons in r²SCAN. Beside an H, those must also match the metals that hold the electrons in our DFT code. If that leaves no O or no metal, the most changed one is added, which is that within 4 Å whose 1s level the defect moves most, up or down. In, Ga and Zn count as bonded to O within 2.65, 2.35 and 2.5 Å, and to H within 2.45, 2.2 and 2.25, and H to O within 1.3. An initial-state shift can have the wrong sign beside a defect: in our first 450 or so defects, r²SCAN's hole added 0.4 to 1.0 eV at a hydroxyl, and took 0.3 to 1.0 eV from a metal with trapped electrons, 0.2 ± 0.1 from a hydride's metal and 0.1 ± 0.2 from an O beside a vacancy. Beside a charged defect that was alone, with no free carriers, the shifts would be roughly 0.2 eV higher for each positive charge and lower for each negative one, which can be 100% of them, and that isn't added. The few drawn atoms leave the zero of the shifts with a hole unsure by about 0.04 eV, or 8% of a shift of 0.5 eV. In five defects' cells, a cutoff of 600 eV or four k-points moved r²SCAN's shifts by at most 0.01 eV, or 2% of their mean size. Between gases, such shifts were within about 5% of those of PySCF with all electrons, though each metal had only two or three gases. No larger cell was tried, and no second code has repeated a film. Against hydroxyls' measured O 1s shifts in eight crystalline hydroxides and oxyhydroxides, r²SCAN's were 14% (0.16 eV) off on average, mostly too small, which passes our bar of 25%. LAK's and HSE06's were 12% off. In amorphous InGaZnO₄, ZnGa₂O₄ and ZnAl₂O₄, seven separations of O 1s from a metal's line, less the same in that metal's own oxide, were 92% (0.23 eV) off in r²SCAN, which misses that bar, though the sources themselves scatter by 0.1 to 0.3 eV. The shifts of metal–metal bonds in GaSe and InSe had the right sign and were 33% too small, but are too few for a test. No shift at a vacancy or a hydride was checked. Sites with no such form, which can be most of them, give no value. Two sites that lead to one form count once, and a quantity is over those that have it in all its methods. The methods share their atoms, so they can agree on a difference that is only the sample's scatter."], "members": [{"member": "In:Ga:Zn = 5:1:3, cooled at 10 K/ps", "note": "Over 4 values, with a standard error of about 0.15. In 3, the form is shallow in r²SCAN, and may ionise in a larger cell. In 2, the form lies over another that a wider search found at its site. In 4, the form is of a sort that in HSE06 is almost never as stable as charge +1, except in Ga-rich films with no In.", "r²SCAN": -0.39, "LAK": -0.41, "HSE06": -0.41}, {"member": "In:Ga:Zn = 3:1:2, cooled at 10 K/ps", "note": "Over 6 values, with a standard error of about 0.07. In 4, the form is shallow in r²SCAN, and may ionise in a larger cell. In 4, the form lies over another that a wider search found at its site. In 6, the form is of a sort that in HSE06 is almost never as stable as charge +1, except in Ga-rich films with no In. In 1, the form relaxes to another structure in HSE06.", "r²SCAN": -0.56, "LAK": -0.61, "HSE06": -0.62}, {"member": "In:Ga:Zn = 4:2:3, cooled at 10 K/ps", "note": "Over 5 values, with a standard error of about 0.08. In 4, the form is shallow in r²SCAN, and may ionise in a larger cell. In 2, the form leaves a lasting rearrangement of the film. In 4, the form lies over another that a wider search found at its site. In 5, the form is of a sort that in HSE06 is almost never as stable as charge +1, except in Ga-rich films with no In.", "r²SCAN": -0.5, "LAK": -0.52, "HSE06": -0.55}, {"member": "In:Ga:Zn = 1:1:1, cooled at 10 K/ps", "note": "Over 36 values, with a standard error of about 0.05. In 6, the form leaves a lasting rearrangement of the film. In 28, the form lies over another that a wider search found at its site. In 36, the form is of a sort that in HSE06 is almost never as stable as charge +1, except in Ga-rich films with no In. In 15, the form is shallow in r²SCAN, and may ionise in a larger cell. In 1, the form relaxes to another structure in HSE06.", "r²SCAN": -0.57, "LAK": -0.61, "HSE06": -0.63}, {"member": "In:Ga:Zn = 1:3:2, cooled at 10 K/ps", "note": "Over 22 values, with a standard error of about 0.07. In 3, the form leaves a lasting rearrangement of the film. In 22, the form is of a sort that in HSE06 is almost never as stable as charge +1, except in Ga-rich films with no In. In 7, the form lies over another that a wider search found at its site. In 4, the form is shallow in r²SCAN, and may ionise in a larger cell. In 1, the form relaxes to another structure in HSE06.", "r²SCAN": -0.52, "LAK": -0.55, "HSE06": -0.56}, {"member": "In:Ga:Zn = 0:2:1, cooled at 10 K/ps", "note": "Over 40 values, with a standard error of about 0.04. In 40, the form is of a sort that in HSE06 is almost never as stable as charge +1, except in Ga-rich films with no In. In 13, the form lies over another that a wider search found at its site. In 7, the form leaves a lasting rearrangement of the film. In 1, the form is shallow in r²SCAN, and may ionise in a larger cell.", "r²SCAN": -0.58, "LAK": -0.59, "HSE06": -0.63}], "agreement": {"margin": 0.21, "all methods": {"on_each_member's_sign": {"agree": 6, "disagree": 0}, "on_each_pair's_order": {"agree": 0, "disagree": 0, "too_close_to_tell": 15}}, "LAK against r²SCAN": {"on_each_member's_sign": {"agree": 6, "disagree": 0}, "on_each_pair's_order": {"agree": 0, "disagree": 0, "too_close_to_tell": 15}, "mean_difference": -0.0283, "mean_absolute_difference_as_percent_of_the_mean_size": 5.4, "mean_absolute_difference_in_changes_between_members_as_percent_of_their_mean_size": null}, "HSE06 against r²SCAN": {"on_each_member's_sign": {"agree": 6, "disagree": 0}, "on_each_pair's_order": {"agree": 0, "disagree": 0, "too_close_to_tell": 15}, "mean_difference": -0.0467, "mean_absolute_difference_as_percent_of_the_mean_size": 9.0, "mean_absolute_difference_in_changes_between_members_as_percent_of_their_mean_size": null}}}, {"quantity": "the mean over a film of the Ga 2p shift of the nearest metal to an H on metal at charge +1, with the hole, in eV", "methods_and_checks": ["Plane-wave PAW DFT in VASP 6.6.1, with the potentials In_d, Ga_d_GW, Zn, O and H, at 450 eV, in a periodic amorphous cell of about 72 metal atoms, made self-consistent at the one k-point (¼, ¼, ¼). Each run begins with a rough one in PBEsol, which in a charged cell gives a BRMIX warning, as it starts from neutral atoms. Every run is a single point at a structure that r²SCAN relaxed in our DFT code, in a cell that a learned potential had quenched. A defect's structure is a minimum from a search about one site. It needn't be the lowest there, nor its charge the stable one. The cell has one defect for about 100 O, and a uniform background cancels any charge. Its O are matched to the perfect film's by the least movement, which also names any vacant site, and a distance from the defect is from the nearest of that site and its H. r²SCAN and LAK are meta-GGAs, and HSE06 is a screened hybrid. A shift is a core electron's binding energy, as XPS sees it, less its element's mean in the perfect cell. An initial-state shift has no hole, and is that of the depth of r²SCAN's 1s level, for the metals too. A shift with the hole comes from the cost in total energy of taking an electron from one atom's O 1s, In 3d, Ga 2p or Zn 2p shell and out of the cell, while the valence electrons relax, without spin, and the atoms and the other core electrons are held. That cost less the 1s level's depth is set against its mean over eight O, or two atoms of that metal, drawn at random from the perfect cell, and the difference is added to the initial-state shift. A defect's cell is aligned with the perfect one on the levels of the half of the atoms that lie furthest from the defect. The atoms described are any hydroxyl's O, the nearest metal to any H on metal and, where electrons are trapped, the nearby metal or pair of metals whose spheres gain most s electrons in r²SCAN. Beside an H, those must also match the metals that hold the electrons in our DFT code. If that leaves no O or no metal, the most changed one is added, which is that within 4 Å whose 1s level the defect moves most, up or down. In, Ga and Zn count as bonded to O within 2.65, 2.35 and 2.5 Å, and to H within 2.45, 2.2 and 2.25, and H to O within 1.3. An initial-state shift can have the wrong sign beside a defect: in our first 450 or so defects, r²SCAN's hole added 0.4 to 1.0 eV at a hydroxyl, and took 0.3 to 1.0 eV from a metal with trapped electrons, 0.2 ± 0.1 from a hydride's metal and 0.1 ± 0.2 from an O beside a vacancy. Beside a charged defect that was alone, with no free carriers, the shifts would be roughly 0.2 eV higher for each positive charge and lower for each negative one, which can be 100% of them, and that isn't added. The few drawn atoms leave the zero of the shifts with a hole unsure by about 0.04 eV, or 8% of a shift of 0.5 eV. In five defects' cells, a cutoff of 600 eV or four k-points moved r²SCAN's shifts by at most 0.01 eV, or 2% of their mean size. Between gases, such shifts were within about 5% of those of PySCF with all electrons, though each metal had only two or three gases. No larger cell was tried, and no second code has repeated a film. Against hydroxyls' measured O 1s shifts in eight crystalline hydroxides and oxyhydroxides, r²SCAN's were 14% (0.16 eV) off on average, mostly too small, which passes our bar of 25%. LAK's and HSE06's were 12% off. In amorphous InGaZnO₄, ZnGa₂O₄ and ZnAl₂O₄, seven separations of O 1s from a metal's line, less the same in that metal's own oxide, were 92% (0.23 eV) off in r²SCAN, which misses that bar, though the sources themselves scatter by 0.1 to 0.3 eV. The shifts of metal–metal bonds in GaSe and InSe had the right sign and were 33% too small, but are too few for a test. No shift at a vacancy or a hydride was checked. Sites with no such form, which can be most of them, give no value. Two sites that lead to one form count once, and a quantity is over those that have it in all its methods. The methods share their atoms, so they can agree on a difference that is only the sample's scatter."], "members": [{"member": "In:Ga:Zn = 5:1:3, cooled at 10 K/ps", "note": "Over 5 values, with a standard error of about 0.11.", "r²SCAN": 0.4, "LAK": 0.41, "HSE06": 0.43}, {"member": "In:Ga:Zn = 4:2:3, cooled at 10 K/ps", "note": "Over 7 values, with a standard error of about 0.05. In 1, the form leaves a lasting rearrangement of the film.", "r²SCAN": 0.3, "LAK": 0.31, "HSE06": 0.3}, {"member": "In:Ga:Zn = 1:1:1, cooled at 10 K/ps", "note": "Over 22 values, with a standard error of about 0.06. In 4, the form leaves a lasting rearrangement of the film. In 3, the form lies over another that a wider search found at its site.", "r²SCAN": 0.14, "LAK": 0.13, "HSE06": 0.14}, {"member": "In:Ga:Zn = 1:3:2, cooled at 10 K/ps", "note": "Over 18 values, with a standard error of about 0.06. In 2, the form lies over another that a wider search found at its site. In 1, the form leaves a lasting rearrangement of the film.", "r²SCAN": 0.34, "LAK": 0.34, "HSE06": 0.36}, {"member": "In:Ga:Zn = 0:2:1, cooled at 10 K/ps", "note": "Over 23 values, with a standard error of about 0.07. In 5, the form leaves a lasting rearrangement of the film. In 1, the form lies over another that a wider search found at its site.", "r²SCAN": 0.06, "LAK": 0.07, "HSE06": 0.05}], "agreement": {"margin": 0.15, "all methods": {"on_each_member's_sign": {"agree": 3, "disagree": 0, "too_close_to_tell": 2}, "on_each_pair's_order": {"agree": 6, "disagree": 0, "too_close_to_tell": 4}}, "LAK against r²SCAN": {"on_each_member's_sign": {"agree": 3, "disagree": 0, "too_close_to_tell": 2}, "on_each_pair's_order": {"agree": 6, "disagree": 0, "too_close_to_tell": 4}, "mean_difference": 0.004, "mean_absolute_difference_as_percent_of_the_mean_size": 3.2, "mean_absolute_difference_in_changes_between_members_as_percent_of_their_mean_size": 5.7}, "HSE06 against r²SCAN": {"on_each_member's_sign": {"agree": 3, "disagree": 0, "too_close_to_tell": 2}, "on_each_pair's_order": {"agree": 6, "disagree": 0, "too_close_to_tell": 4}, "mean_difference": 0.008, "mean_absolute_difference_as_percent_of_the_mean_size": 4.8, "mean_absolute_difference_in_changes_between_members_as_percent_of_their_mean_size": 11.4}}}, {"quantity": "the mean over a film of the Ga 2p shift of the nearest metal to an H on metal at charge −1 (with two electrons trapped on metals), with the hole, in eV", "methods_and_checks": ["Plane-wave PAW DFT in VASP 6.6.1, with the potentials In_d, Ga_d_GW, Zn, O and H, at 450 eV, in a periodic amorphous cell of about 72 metal atoms, made self-consistent at the one k-point (¼, ¼, ¼). Each run begins with a rough one in PBEsol, which in a charged cell gives a BRMIX warning, as it starts from neutral atoms. Every run is a single point at a structure that r²SCAN relaxed in our DFT code, in a cell that a learned potential had quenched. A defect's structure is a minimum from a search about one site. It needn't be the lowest there, nor its charge the stable one. The cell has one defect for about 100 O, and a uniform background cancels any charge. Its O are matched to the perfect film's by the least movement, which also names any vacant site, and a distance from the defect is from the nearest of that site and its H. r²SCAN and LAK are meta-GGAs, and HSE06 is a screened hybrid. A shift is a core electron's binding energy, as XPS sees it, less its element's mean in the perfect cell. An initial-state shift has no hole, and is that of the depth of r²SCAN's 1s level, for the metals too. A shift with the hole comes from the cost in total energy of taking an electron from one atom's O 1s, In 3d, Ga 2p or Zn 2p shell and out of the cell, while the valence electrons relax, without spin, and the atoms and the other core electrons are held. That cost less the 1s level's depth is set against its mean over eight O, or two atoms of that metal, drawn at random from the perfect cell, and the difference is added to the initial-state shift. A defect's cell is aligned with the perfect one on the levels of the half of the atoms that lie furthest from the defect. The atoms described are any hydroxyl's O, the nearest metal to any H on metal and, where electrons are trapped, the nearby metal or pair of metals whose spheres gain most s electrons in r²SCAN. Beside an H, those must also match the metals that hold the electrons in our DFT code. If that leaves no O or no metal, the most changed one is added, which is that within 4 Å whose 1s level the defect moves most, up or down. In, Ga and Zn count as bonded to O within 2.65, 2.35 and 2.5 Å, and to H within 2.45, 2.2 and 2.25, and H to O within 1.3. An initial-state shift can have the wrong sign beside a defect: in our first 450 or so defects, r²SCAN's hole added 0.4 to 1.0 eV at a hydroxyl, and took 0.3 to 1.0 eV from a metal with trapped electrons, 0.2 ± 0.1 from a hydride's metal and 0.1 ± 0.2 from an O beside a vacancy. Beside a charged defect that was alone, with no free carriers, the shifts would be roughly 0.2 eV higher for each positive charge and lower for each negative one, which can be 100% of them, and that isn't added. The few drawn atoms leave the zero of the shifts with a hole unsure by about 0.04 eV, or 8% of a shift of 0.5 eV. In five defects' cells, a cutoff of 600 eV or four k-points moved r²SCAN's shifts by at most 0.01 eV, or 2% of their mean size. Between gases, such shifts were within about 5% of those of PySCF with all electrons, though each metal had only two or three gases. No larger cell was tried, and no second code has repeated a film. Against hydroxyls' measured O 1s shifts in eight crystalline hydroxides and oxyhydroxides, r²SCAN's were 14% (0.16 eV) off on average, mostly too small, which passes our bar of 25%. LAK's and HSE06's were 12% off. In amorphous InGaZnO₄, ZnGa₂O₄ and ZnAl₂O₄, seven separations of O 1s from a metal's line, less the same in that metal's own oxide, were 92% (0.23 eV) off in r²SCAN, which misses that bar, though the sources themselves scatter by 0.1 to 0.3 eV. The shifts of metal–metal bonds in GaSe and InSe had the right sign and were 33% too small, but are too few for a test. No shift at a vacancy or a hydride was checked. Sites with no such form, which can be most of them, give no value. Two sites that lead to one form count once, and a quantity is over those that have it in all its methods. The methods share their atoms, so they can agree on a difference that is only the sample's scatter."], "members": [{"member": "In:Ga:Zn = 3:1:2, cooled at 10 K/ps", "note": "Over 4 values, with a standard error of about 0.18. In 3, the form is shallow in r²SCAN, and may ionise in a larger cell. In 2, the form lies over another that a wider search found at its site. In 4, the form is of a sort that in HSE06 is almost never as stable as charge +1, except in Ga-rich films with no In.", "r²SCAN": 0.0, "LAK": 0.0, "HSE06": -0.03}, {"member": "In:Ga:Zn = 4:2:3, cooled at 10 K/ps", "note": "Over 8 values, with a standard error of about 0.09. In 8, the form is of a sort that in HSE06 is almost never as stable as charge +1, except in Ga-rich films with no In. In 5, the form lies over another that a wider search found at its site. In 4, the form is shallow in r²SCAN, and may ionise in a larger cell. In 1, the form leaves a lasting rearrangement of the film.", "r²SCAN": 0.05, "LAK": 0.07, "HSE06": 0.04}, {"member": "In:Ga:Zn = 1:1:1, cooled at 10 K/ps", "note": "Over 24 values, with a standard error of about 0.04. In 7, the form leaves a lasting rearrangement of the film. In 16, the form lies over another that a wider search found at its site. In 24, the form is of a sort that in HSE06 is almost never as stable as charge +1, except in Ga-rich films with no In. In 16, the form is shallow in r²SCAN, and may ionise in a larger cell. In 1, the form relaxes to another structure in HSE06.", "r²SCAN": -0.18, "LAK": -0.2, "HSE06": -0.21}, {"member": "In:Ga:Zn = 1:3:2, cooled at 10 K/ps", "note": "Over 15 values, with a standard error of about 0.05. In 4, the form leaves a lasting rearrangement of the film. In 15, the form is of a sort that in HSE06 is almost never as stable as charge +1, except in Ga-rich films with no In. In 6, the form is shallow in r²SCAN, and may ionise in a larger cell. In 5, the form lies over another that a wider search found at its site.", "r²SCAN": -0.15, "LAK": -0.16, "HSE06": -0.17}, {"member": "In:Ga:Zn = 0:2:1, cooled at 10 K/ps", "note": "Over 20 values, with a standard error of about 0.08. In 20, the form is of a sort that in HSE06 is almost never as stable as charge +1, except in Ga-rich films with no In. In 5, the form lies over another that a wider search found at its site. In 1, the form is shallow in r²SCAN, and may ionise in a larger cell. In 3, the form leaves a lasting rearrangement of the film.", "r²SCAN": -0.21, "LAK": -0.19, "HSE06": -0.23}], "agreement": {"margin": 0.26, "all methods": {"on_each_member's_sign": {"agree": 0, "disagree": 0, "too_close_to_tell": 5}, "on_each_pair's_order": {"agree": 0, "disagree": 0, "too_close_to_tell": 10}}, "LAK against r²SCAN": {"on_each_member's_sign": {"agree": 0, "disagree": 0, "too_close_to_tell": 5}, "on_each_pair's_order": {"agree": 0, "disagree": 0, "too_close_to_tell": 10}, "mean_difference": 0.002, "mean_absolute_difference_as_percent_of_the_mean_size": null, "mean_absolute_difference_in_changes_between_members_as_percent_of_their_mean_size": null}, "HSE06 against r²SCAN": {"on_each_member's_sign": {"agree": 0, "disagree": 0, "too_close_to_tell": 5}, "on_each_pair's_order": {"agree": 0, "disagree": 0, "too_close_to_tell": 10}, "mean_difference": -0.022, "mean_absolute_difference_as_percent_of_the_mean_size": null, "mean_absolute_difference_in_changes_between_members_as_percent_of_their_mean_size": null}}}]}